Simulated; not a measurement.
{"series": "The resistance that Zn adds to conductors' grain boundaries", "what_changes": "the conductor and its boundary, and with them the coverage, which is the calculated one nearest 3 guests per nm²", "about": "These values are gathered from the members' own records, and the series may have further members that aren't given here. A pair of members is compared in the methods that have both. The methods disagree on it if two put it in opposite orders, each by more than any stated margin, and it's otherwise too close to tell if one is within that margin. Signs are counted likewise. A percentage is null where the mean size is within the margin. Agreement between methods doesn't show that they're right.", "quantities": [{"quantity": "the added specific resistance, in fΩ m²", "methods_and_checks": [{"for": ["Zn at the Σ11 (113)[1-10] symmetric tilt boundary of Cu (fcc), 3.14 per nm²", "Zn at the Σ11 (332)[1-10] symmetric tilt boundary of Cu (fcc), 3.34 per nm²", "Zn at the Σ13 (320)[001] symmetric tilt boundary of Cu (fcc), 4.34 per nm²", "Zn at the Σ13 (431)[-111] symmetric tilt boundary of Cu (fcc), 3.07 per nm²", "Zn at the Σ13 (510)[001] symmetric tilt boundary of Cu (fcc), 3.07 per nm²", "Zn at the Σ17 (410)[001] symmetric tilt boundary of Cu (fcc), 3.79 per nm²", "Zn at the Σ19 (331)[1-10] symmetric tilt boundary of Cu (fcc), 3.59 per nm²", "Zn at the Σ27 (115)[1-10] symmetric tilt boundary of Cu (fcc), 3.01 per nm²", "Zn at the Σ3 (111)[1-10] symmetric tilt boundary of Cu (fcc), 3.01 per nm²", "Zn at the Σ3 (112)[1-10] symmetric tilt boundary of Cu (fcc), 3.19 per nm²", "Zn at the Σ5 (001) twist boundary of Cu (fcc), 3.13 per nm²", "Zn at the Σ5 (210)[001] symmetric tilt boundary of Cu (fcc), 3.5 per nm²", "Zn at the Σ5 (310)[001] symmetric tilt boundary of Cu (fcc), 2.47 per nm²", "Zn at the Σ7 (111) twist boundary of Cu (fcc), 2.58 per nm²", "Zn at the Σ7 (321)[-111] symmetric tilt boundary of Cu (fcc), 4.18 per nm²", "Zn at the Σ9 (114)[1-10] symmetric tilt boundary of Cu (fcc), 3.69 per nm²", "Zn at the Σ9 (221)[1-10] symmetric tilt boundary of Cu (fcc), 2.61 per nm²", "Zn at the (10-11)[1-210] symmetric tilt boundary of Ru (hcp), 2.53 per nm²", "Zn at the (10-12)[1-210] symmetric tilt boundary of Ru (hcp), 2.92 per nm²", "Zn at the (10-13)[1-210] symmetric tilt boundary of Ru (hcp), 2.25 per nm²", "Zn at the (11-21)[1-100] symmetric tilt boundary of Ru (hcp), 2.39 per nm²", "Zn at the (11-22)[1-100] symmetric tilt boundary of Ru (hcp), 4.23 per nm²", "Zn at the (11-23)[1-100] symmetric tilt boundary of Ru (hcp), 3.63 per nm²", "Zn at the (11-24)[1-100] symmetric tilt boundary of Ru (hcp), 3.1 per nm²", "Zn at the (20-21)[1-210] symmetric tilt boundary of Ru (hcp), 4.18 per nm²", "Zn at the (21-31) twin boundary of Ru (hcp), 3.21 per nm²", "Zn at the Σ11 (113)[1-10] symmetric tilt boundary of Al (fcc), 2.52 per nm²", "Zn at the Σ11 (113)[1-10] symmetric tilt boundary of Mo (bcc), 3.04 per nm²", "Zn at the Σ11 (113)[1-10] symmetric tilt boundary of Rh (fcc), 2.78 per nm²", "Zn at the Σ11 (332)[1-10] symmetric tilt boundary of Mo (bcc), 4.3 per nm²", "Zn at the Σ13 (431)[-111] symmetric tilt boundary of Mo (bcc), 3.95 per nm²", "Zn at the Σ13 (510)[001] symmetric tilt boundary of Mo (bcc), 3.95 per nm²", "Zn at the Σ17 (530)[001] symmetric tilt boundary of Mo (bcc), 3.46 per nm²", "Zn at the Σ19 (116)[1-10] symmetric tilt boundary of Mo (bcc), 3.27 per nm²", "Zn at the Σ3 (110) twist boundary of Mo (bcc), 2.37 per nm²", "Zn at the Σ3 (111)[1-10] symmetric tilt boundary of Mo (bcc), 2.91 per nm²", "Zn at the Σ3 (111)[1-10] symmetric tilt boundary of Rh (fcc), 3.2 per nm²", "Zn at the Σ3 (112)[1-10] symmetric tilt boundary of Mo (bcc), 2.74 per nm²", "Zn at the Σ3 (112)[1-10] symmetric tilt boundary of Rh (fcc), 2.83 per nm²", "Zn at the Σ5 (001) twist boundary of Mo (bcc), 2.01 per nm²", "Zn at the Σ5 (001) twist boundary of Rh (fcc), 2.77 per nm²", "Zn at the Σ5 (210)[001] symmetric tilt boundary of Mo (bcc), 1.13 per nm²", "Zn at the Σ5 (210)[001] symmetric tilt boundary of Rh (fcc), 3.1 per nm²", "Zn at the Σ5 (310)[001] symmetric tilt boundary of Al (fcc), 3.96 per nm²", "Zn at the Σ5 (310)[001] symmetric tilt boundary of Mo (bcc), 3.19 per nm²", "Zn at the Σ5 (310)[001] symmetric tilt boundary of Rh (fcc), 4.38 per nm²", "Zn at the Σ7 (0001) twist boundary of Ru (hcp), 2.26 per nm²", "Zn at the Σ7 (21-30)[0001] symmetric tilt boundary of Ru (hcp), 3.28 per nm²", "Zn at the Σ7 (321)[-111] symmetric tilt boundary of Mo (bcc), 2.69 per nm²", "Zn at the Σ7 (321)[-111] symmetric tilt boundary of Rh (fcc), 3.7 per nm²", "Zn at the Σ9 (114)[1-10] symmetric tilt boundary of Mo (bcc), 2.37 per nm²", "Zn at the Σ9 (114)[1-10] symmetric tilt boundary of Rh (fcc), 3.26 per nm²", "Zn at the Σ9 (221)[1-10] symmetric tilt boundary of Mo (bcc), 3.36 per nm²", "Zn at the Σ9 (221)[1-10] symmetric tilt boundary of Rh (fcc), 2.31 per nm²", "Zn in place of Al at the (101)[010] symmetric tilt boundary of CuAl2 (θ phase), 4.34 per nm²", "Zn in place of Al at the (112)[1-10] symmetric tilt boundary of CuAl2 (θ phase), 1.21 per nm²", "Zn in place of Al at the (211) twin boundary of CuAl2 (θ phase), 2.71 per nm²", "Zn in place of Al at the Σ3 (111)[1-10] symmetric tilt boundary of NiAl (CsCl type), 3.52 per nm²", "Zn in place of Al at the Σ3 (111)[1-10] symmetric tilt boundary of RuAl (CsCl type), 3.24 per nm²", "Zn in place of Al at the Σ3 (112)[1-10] symmetric tilt boundary of NiAl (CsCl type), 2.49 per nm²", "Zn in place of Al at the Σ3 (112)[1-10] symmetric tilt boundary of RuAl (CsCl type), 2.29 per nm²", "Zn in place of Al at the Σ5 (210)[001] symmetric tilt boundary of Al3Sc (L12), 2.68 per nm²", "Zn in place of Al at the Σ5 (310)[001] symmetric tilt boundary of Al3Sc (L12), 1.89 per nm²", "Zn in place of Al at the Σ5 (310)[001] symmetric tilt boundary of CuAl2 (θ phase), 2.2 per nm²", "Zn in place of Al at the Σ5 (310)[001] symmetric tilt boundary of NiAl (CsCl type), 3.86 per nm²", "Zn in place of Al at the Σ5 (310)[001] symmetric tilt boundary of RuAl (CsCl type), 3.55 per nm²", "Zn in place of Co at the Σ11 (113)[1-10] symmetric tilt boundary of CoSi2 (fluorite), 2.13 per nm²", "Zn in place of Cu at the (101)[010] symmetric tilt boundary of CuAl2 (θ phase), 4.34 per nm²", "Zn in place of Cu at the (112)[1-10] symmetric tilt boundary of CuAl2 (θ phase), 1.21 per nm²", "Zn in place of Cu at the (211) twin boundary of CuAl2 (θ phase), 2.71 per nm²", "Zn in place of Cu at the Σ5 (310)[001] symmetric tilt boundary of CuAl2 (θ phase), 2.2 per nm²", "Zn in place of Mo at the (112)[1-10] symmetric tilt boundary of MoSi2 (C11b), 2.44 per nm²", "Zn in place of Ni at the (011) twin boundary of NiSi (MnP type), 3.01 per nm²", "Zn in place of Ni at the (110) twin boundary of NiSi (MnP type), 2.94 per nm²", "Zn in place of Ni at the Σ3 (111)[1-10] symmetric tilt boundary of NiAl (CsCl type), 3.52 per nm²", "Zn in place of Ni at the Σ3 (112)[1-10] symmetric tilt boundary of NiAl (CsCl type), 2.49 per nm²", "Zn in place of Ni at the Σ5 (310)[001] symmetric tilt boundary of NiAl (CsCl type), 3.86 per nm²", "Zn in place of Ni at the Σ9 (221)[1-10] symmetric tilt boundary of NiAl (CsCl type), 4.06 per nm²", "Zn in place of Ru at the Σ3 (111)[1-10] symmetric tilt boundary of RuAl (CsCl type), 3.24 per nm²", "Zn in place of Ru at the Σ3 (112)[1-10] symmetric tilt boundary of RuAl (CsCl type), 2.29 per nm²", "Zn in place of Ru at the Σ5 (310)[001] symmetric tilt boundary of RuAl (CsCl type), 3.55 per nm²", "Zn in place of Sc at the Σ5 (210)[001] symmetric tilt boundary of Al3Sc (L12), 2.68 per nm²", "Zn in place of Sc at the Σ5 (310)[001] symmetric tilt boundary of Al3Sc (L12), 1.89 per nm²", "Zn in place of Si at the (011) twin boundary of NiSi (MnP type), 3.01 per nm²", "Zn in place of Si at the (011) twin boundary of TiSi2 (C54), 3.53 per nm²", "Zn in place of Si at the (110) twin boundary of NiSi (MnP type), 2.94 per nm²", "Zn in place of Si at the (112)[1-10] symmetric tilt boundary of MoSi2 (C11b), 2.44 per nm²", "Zn in place of Si at the (131) twin boundary of TiSi2 (C54), 2.74 per nm²", "Zn in place of Si at the Σ11 (113)[1-10] symmetric tilt boundary of CoSi2 (fluorite), 2.13 per nm²", "Zn in place of Ti at the (011) twin boundary of TiSi2 (C54), 3.53 per nm²", "Zn in place of Ti at the (113) twin boundary of TiSi2 (C54), 2.79 per nm²", "Zn in place of Ti at the (131) twin boundary of TiSi2 (C54), 2.74 per nm²"], "about": "Landauer transmission from plane-wave DFT, in r²SCAN, PBEsol and LAK (the meta-GGA of Lebeda, Aschebrock and Kümmel), across one flat, ordered boundary that r²SCAN relaxed from potentials' proposals. The resistance leaves out the perfect crystals' ballistic one. We found no usable measurement of what a known amount of an impurity adds to a boundary's resistance. On elemental metals' clean boundaries this method missed its lab check, as in earlier studies, since real polycrystals resisted up to several times as much. The guests are an ordered array, relaxed from the lowest site that a dilute search found."}, {"for": ["Zn at the Σ11 (113)[1-10] symmetric tilt boundary of Ir (fcc), 2.72 per nm²", "Zn at the Σ3 (111)[1-10] symmetric tilt boundary of Ir (fcc), 3.12 per nm²", "Zn at the Σ3 (112)[1-10] symmetric tilt boundary of Ir (fcc), 2.76 per nm²", "Zn at the Σ3 (112)[1-10] symmetric tilt boundary of W (bcc), 2.71 per nm²", "Zn at the Σ5 (001) twist boundary of Ir (fcc), 2.71 per nm²", "Zn at the Σ5 (210)[001] symmetric tilt boundary of Ir (fcc), 3.03 per nm²", "Zn at the Σ5 (210)[001] symmetric tilt boundary of W (bcc), 1.11 per nm²", "Zn at the Σ5 (310)[001] symmetric tilt boundary of Ir (fcc), 4.28 per nm²", "Zn at the Σ5 (310)[001] symmetric tilt boundary of W (bcc), 3.15 per nm²", "Zn at the Σ7 (321)[-111] symmetric tilt boundary of Ir (fcc), 3.62 per nm²", "Zn at the Σ9 (114)[1-10] symmetric tilt boundary of Ir (fcc), 3.19 per nm²", "Zn at the Σ9 (114)[1-10] symmetric tilt boundary of W (bcc), 2.35 per nm²"], "about": "Landauer transmission from plane-wave DFT, in r²SCAN, PBEsol, LAK (the meta-GGA of Lebeda, Aschebrock and Kümmel) and PBEsol+SOC (with spin–orbit coupling), across one flat, ordered boundary that r²SCAN relaxed from potentials' proposals. The resistance leaves out the perfect crystals' ballistic one. We found no usable measurement of what a known amount of an impurity adds to a boundary's resistance. On elemental metals' clean boundaries this method missed its lab check, as in earlier studies, since real polycrystals resisted up to several times as much. The guests are an ordered array, relaxed from the lowest site that a dilute search found."}], "members": [{"member": "Zn at the Σ11 (113)[1-10] symmetric tilt boundary of Cu (fcc), 3.14 per nm²", "note": "The clean boundary has 0.065 fΩ m² in r²SCAN. In r²SCAN and PBEsol and LAK this cell or the clean one lacks the second, refined self-consistent run, so their difference is less sure.", "r²SCAN": 0.0131, "PBEsol": 0.0122, "LAK": 0.0138}, {"member": "Zn at the Σ11 (332)[1-10] symmetric tilt boundary of Cu (fcc), 3.34 per nm²", "note": "The clean boundary has 0.183 fΩ m² in r²SCAN. In r²SCAN and PBEsol and LAK this cell or the clean one lacks the second, refined self-consistent run, so their difference is less sure.", "r²SCAN": 0.004, "PBEsol": 0.003, "LAK": 0.005}, {"member": "Zn at the Σ13 (320)[001] symmetric tilt boundary of Cu (fcc), 4.34 per nm²", "note": "The clean boundary has 0.117 fΩ m² in r²SCAN. In r²SCAN and PBEsol and LAK this cell or the clean one lacks the second, refined self-consistent run, so their difference is less sure.", "r²SCAN": -0.005, "PBEsol": -0.004, "LAK": -0.004}, {"member": "Zn at the Σ13 (431)[-111] symmetric tilt boundary of Cu (fcc), 3.07 per nm²", "note": "The clean boundary has 0.141 fΩ m² in r²SCAN. In r²SCAN and PBEsol and LAK this cell or the clean one lacks the second, refined self-consistent run, so their difference is less sure.", "r²SCAN": -0.012, "PBEsol": -0.013, "LAK": -0.011}, {"member": "Zn at the Σ13 (510)[001] symmetric tilt boundary of Cu (fcc), 3.07 per nm²", "note": "The clean boundary has 0.112 fΩ m² in r²SCAN. In r²SCAN and PBEsol and LAK this cell or the clean one lacks the second, refined self-consistent run, so their difference is less sure.", "r²SCAN": -0.003, "PBEsol": -0.004, "LAK": 0.0}, {"member": "Zn at the Σ17 (410)[001] symmetric tilt boundary of Cu (fcc), 3.79 per nm²", "note": "The clean boundary has 0.129 fΩ m² in r²SCAN. In r²SCAN and PBEsol and LAK this cell or the clean one lacks the second, refined self-consistent run, so their difference is less sure.", "r²SCAN": -0.014, "PBEsol": -0.014, "LAK": -0.012}, {"member": "Zn at the Σ19 (331)[1-10] symmetric tilt boundary of Cu (fcc), 3.59 per nm²", "note": "The clean boundary has 0.255 fΩ m² in r²SCAN. In r²SCAN and PBEsol and LAK this cell or the clean one lacks the second, refined self-consistent run, so their difference is less sure.", "r²SCAN": 0.02, "PBEsol": 0.018, "LAK": 0.024}, {"member": "Zn at the Σ27 (115)[1-10] symmetric tilt boundary of Cu (fcc), 3.01 per nm²", "note": "The clean boundary has 0.121 fΩ m² in r²SCAN. The bicrystal in which it was searched was distorted even in its grains' middles, so thicker grains may have another form. In r²SCAN and PBEsol and LAK this cell or the clean one lacks the second, refined self-consistent run, so their difference is less sure. An atom moved by 0.3 Å in the last relaxation, so this form differs from the bicrystal's.", "r²SCAN": 0.015, "PBEsol": 0.014, "LAK": 0.019}, {"member": "Zn at the Σ3 (111)[1-10] symmetric tilt boundary of Cu (fcc), 3.01 per nm²", "note": "The clean boundary has 0.0251 fΩ m² in r²SCAN. In r²SCAN the guest hardly binds to this boundary, if at all, so it wouldn't gather there. Its site lies 0.0 Å from the plane. In r²SCAN and PBEsol and LAK this cell or the clean one lacks the second, refined self-consistent run, so their difference is less sure.", "r²SCAN": 0.0031, "PBEsol": 0.0019, "LAK": 0.0032}, {"member": "Zn at the Σ3 (112)[1-10] symmetric tilt boundary of Cu (fcc), 3.19 per nm²", "note": "The clean boundary has 0.105 fΩ m² in r²SCAN. In r²SCAN and PBEsol and LAK this cell or the clean one lacks the second, refined self-consistent run, so their difference is less sure.", "r²SCAN": 0.017, "PBEsol": 0.017, "LAK": 0.018}, {"member": "Zn at the Σ5 (001) twist boundary of Cu (fcc), 3.13 per nm²", "note": "The clean boundary has 0.158 fΩ m² in r²SCAN. In r²SCAN and PBEsol and LAK this cell or the clean one lacks the second, refined self-consistent run, so their difference is less sure.", "r²SCAN": 0.007, "PBEsol": 0.007, "LAK": 0.009}, {"member": "Zn at the Σ5 (210)[001] symmetric tilt boundary of Cu (fcc), 3.5 per nm²", "note": "The clean boundary has 0.141 fΩ m² in r²SCAN. In r²SCAN and PBEsol and LAK this cell or the clean one lacks the second, refined self-consistent run, so their difference is less sure.", "r²SCAN": -0.014, "PBEsol": -0.015, "LAK": -0.013}, {"member": "Zn at the Σ5 (310)[001] symmetric tilt boundary of Cu (fcc), 2.47 per nm²", "note": "The clean boundary has 0.153 fΩ m² in r²SCAN. In r²SCAN and PBEsol and LAK this cell or the clean one lacks the second, refined self-consistent run, so their difference is less sure.", "r²SCAN": -0.024, "PBEsol": -0.024, "LAK": -0.024}, {"member": "Zn at the Σ7 (111) twist boundary of Cu (fcc), 2.58 per nm²", "note": "The clean boundary has 0.104 fΩ m² in r²SCAN. From its start at the searched site the grains slid by 1.0 Å, and neighbours' distances changed by up to 0.8 Å. So the boundary has changed its form, and the added resistance includes that. In r²SCAN and PBEsol and LAK this cell or the clean one lacks the second, refined self-consistent run, so their difference is less sure.", "r²SCAN": 0.0, "PBEsol": -0.001, "LAK": 0.0}, {"member": "Zn at the Σ7 (321)[-111] symmetric tilt boundary of Cu (fcc), 4.18 per nm²", "note": "The clean boundary has 0.157 fΩ m² in r²SCAN. In r²SCAN and PBEsol and LAK this cell or the clean one lacks the second, refined self-consistent run, so their difference is less sure.", "r²SCAN": -0.024, "PBEsol": -0.025, "LAK": -0.023}, {"member": "Zn at the Σ9 (114)[1-10] symmetric tilt boundary of Cu (fcc), 3.69 per nm²", "note": "The clean boundary has 0.118 fΩ m² in r²SCAN. Few or none of the search's random starts led straight to this form, so a lower one may well exist. In r²SCAN and PBEsol and LAK this cell or the clean one lacks the second, refined self-consistent run, so their difference is less sure.", "r²SCAN": 0.014, "PBEsol": 0.012, "LAK": 0.017}, {"member": "Zn at the Σ9 (221)[1-10] symmetric tilt boundary of Cu (fcc), 2.61 per nm²", "note": "The clean boundary has 0.25 fΩ m² in r²SCAN. In r²SCAN and PBEsol and LAK this cell or the clean one lacks the second, refined self-consistent run, so their difference is less sure.", "r²SCAN": -0.001, "PBEsol": -0.001, "LAK": 0.001}, {"member": "Zn at the (10-11)[1-210] symmetric tilt boundary of Ru (hcp), 2.53 per nm²", "note": "The clean boundary has 0.284 fΩ m² in r²SCAN. In r²SCAN and PBEsol and LAK this cell or the clean one lacks the second, refined self-consistent run, so their difference is less sure.", "r²SCAN": 0.262, "PBEsol": 0.265, "LAK": 0.262}, {"member": "Zn at the (10-12)[1-210] symmetric tilt boundary of Ru (hcp), 2.92 per nm²", "note": "The clean boundary has 0.544 fΩ m² in r²SCAN. In r²SCAN and PBEsol and LAK this cell or the clean one lacks the second, refined self-consistent run, so their difference is less sure. In the transmission's longer slab r²SCAN leaves a force of 0.13 eV/Å on a relaxed atom.", "r²SCAN": 0.03, "PBEsol": 0.031, "LAK": 0.03}, {"member": "Zn at the (10-13)[1-210] symmetric tilt boundary of Ru (hcp), 2.25 per nm²", "note": "The clean boundary has 0.319 fΩ m² in r²SCAN. In r²SCAN and PBEsol and LAK this cell or the clean one lacks the second, refined self-consistent run, so their difference is less sure. In the transmission's longer slab r²SCAN leaves a force of 0.16 eV/Å on a relaxed atom.", "r²SCAN": 0.14, "PBEsol": 0.139, "LAK": 0.141}, {"member": "Zn at the (11-21)[1-100] symmetric tilt boundary of Ru (hcp), 2.39 per nm²", "note": "The clean boundary has 0.396 fΩ m² in r²SCAN. In r²SCAN and PBEsol and LAK this cell or the clean one lacks the second, refined self-consistent run, so their difference is less sure.", "r²SCAN": 0.121, "PBEsol": 0.121, "LAK": 0.121}, {"member": "Zn at the (11-22)[1-100] symmetric tilt boundary of Ru (hcp), 4.23 per nm²", "note": "The clean boundary has 0.392 fΩ m² in r²SCAN. In r²SCAN and PBEsol and LAK this cell or the clean one lacks the second, refined self-consistent run, so their difference is less sure.", "r²SCAN": 0.235, "PBEsol": 0.235, "LAK": 0.238}, {"member": "Zn at the (11-23)[1-100] symmetric tilt boundary of Ru (hcp), 3.63 per nm²", "note": "The clean boundary has 0.649 fΩ m² in r²SCAN. In r²SCAN and PBEsol and LAK this cell or the clean one lacks the second, refined self-consistent run, so their difference is less sure. In the transmission's longer slab r²SCAN leaves a force of 0.12 eV/Å on a relaxed atom.", "r²SCAN": 0.013, "PBEsol": 0.01, "LAK": 0.021}, {"member": "Zn at the (11-24)[1-100] symmetric tilt boundary of Ru (hcp), 3.1 per nm²", "note": "The clean boundary has 0.743 fΩ m² in r²SCAN. In r²SCAN and PBEsol and LAK this cell or the clean one lacks the second, refined self-consistent run, so their difference is less sure. In the transmission's longer slab r²SCAN leaves a force of 0.17 eV/Å on a relaxed atom.", "r²SCAN": -0.06, "PBEsol": -0.059, "LAK": -0.055}, {"member": "Zn at the (20-21)[1-210] symmetric tilt boundary of Ru (hcp), 4.18 per nm²", "note": "The clean boundary has 0.466 fΩ m² in r²SCAN. In r²SCAN and PBEsol and LAK this cell or the clean one lacks the second, refined self-consistent run, so their difference is less sure. In the transmission's longer slab r²SCAN leaves a force of 0.17 eV/Å on a relaxed atom.", "r²SCAN": 0.229, "PBEsol": 0.225, "LAK": 0.233}, {"member": "Zn at the (21-31) twin boundary of Ru (hcp), 3.21 per nm²", "note": "The clean boundary has 0.767 fΩ m² in r²SCAN. In r²SCAN and PBEsol and LAK this cell or the clean one lacks the second, refined self-consistent run, so their difference is less sure.", "r²SCAN": 0.117, "PBEsol": 0.111, "LAK": 0.128}, {"member": "Zn at the Σ11 (113)[1-10] symmetric tilt boundary of Al (fcc), 2.52 per nm²", "note": "The clean boundary has 0.347 fΩ m² in r²SCAN. In r²SCAN and PBEsol and LAK this cell or the clean one lacks the second, refined self-consistent run, so their difference is less sure.", "r²SCAN": 0.024, "PBEsol": 0.023, "LAK": 0.024}, {"member": "Zn at the Σ11 (113)[1-10] symmetric tilt boundary of Ir (fcc), 2.72 per nm²", "note": "The clean boundary has 0.284 fΩ m² in r²SCAN. In r²SCAN and PBEsol and LAK and PBEsol+SOC this cell or the clean one lacks the second, refined self-consistent run, so their difference is less sure.", "r²SCAN": 0.187, "PBEsol": 0.184, "LAK": 0.194, "PBEsol+SOC": 0.171}, {"member": "Zn at the Σ11 (113)[1-10] symmetric tilt boundary of Mo (bcc), 3.04 per nm²", "note": "The clean boundary has 0.858 fΩ m² in r²SCAN. In r²SCAN and PBEsol and LAK this cell or the clean one lacks the second, refined self-consistent run, so their difference is less sure. In the transmission's longer slab r²SCAN leaves a force of 0.17 eV/Å on a relaxed atom.", "r²SCAN": 0.305, "PBEsol": 0.277, "LAK": 0.345}, {"member": "Zn at the Σ11 (113)[1-10] symmetric tilt boundary of Rh (fcc), 2.78 per nm²", "note": "The clean boundary has 0.194 fΩ m² in r²SCAN. In r²SCAN and PBEsol and LAK this cell or the clean one lacks the second, refined self-consistent run, so their difference is less sure.", "r²SCAN": 0.122, "PBEsol": 0.125, "LAK": 0.117}, {"member": "Zn at the Σ11 (332)[1-10] symmetric tilt boundary of Mo (bcc), 4.3 per nm²", "note": "The clean boundary has 0.914 fΩ m² in r²SCAN. In r²SCAN and PBEsol and LAK this cell or the clean one lacks the second, refined self-consistent run, so their difference is less sure. In the transmission's longer slab r²SCAN leaves a force of 0.15 eV/Å on a relaxed atom.", "r²SCAN": -0.067, "PBEsol": -0.072, "LAK": -0.067}, {"member": "Zn at the Σ13 (431)[-111] symmetric tilt boundary of Mo (bcc), 3.95 per nm²", "note": "The clean boundary has 0.811 fΩ m² in r²SCAN. In r²SCAN and PBEsol and LAK this cell or the clean one lacks the second, refined self-consistent run, so their difference is less sure. In the transmission's longer slab r²SCAN leaves a force of 0.12 eV/Å on a relaxed atom.", "r²SCAN": 0.154, "PBEsol": 0.16, "LAK": 0.147}, {"member": "Zn at the Σ13 (510)[001] symmetric tilt boundary of Mo (bcc), 3.95 per nm²", "note": "The clean boundary has 0.588 fΩ m² in r²SCAN. From its start at the searched site the grains slid by 0.5 Å, and neighbours' distances changed by up to 0.4 Å. So the boundary has changed its form, and the added resistance includes that. In r²SCAN and PBEsol and LAK this cell or the clean one lacks the second, refined self-consistent run, so their difference is less sure.", "r²SCAN": 0.286, "PBEsol": 0.278, "LAK": 0.302}, {"member": "Zn at the Σ17 (530)[001] symmetric tilt boundary of Mo (bcc), 3.46 per nm²", "note": "The clean boundary has 0.861 fΩ m² in r²SCAN. In r²SCAN and PBEsol and LAK this cell or the clean one lacks the second, refined self-consistent run, so their difference is less sure.", "r²SCAN": 0.009, "PBEsol": 0.025, "LAK": -0.014}, {"member": "Zn at the Σ19 (116)[1-10] symmetric tilt boundary of Mo (bcc), 3.27 per nm²", "note": "The clean boundary has 0.851 fΩ m² in r²SCAN. From its start at the searched site the grains slid by 0.1 Å, and neighbours' distances changed by up to 0.6 Å. So the boundary has changed its form, and the added resistance includes that. In r²SCAN and PBEsol and LAK this cell or the clean one lacks the second, refined self-consistent run, so their difference is less sure. An atom moved by 0.3 Å in the last relaxation, so this form differs from the bicrystal's.", "r²SCAN": -0.065, "PBEsol": -0.06, "LAK": -0.078}, {"member": "Zn at the Σ3 (110) twist boundary of Mo (bcc), 2.37 per nm²", "note": "The clean boundary has 0.76 fΩ m² in r²SCAN. In r²SCAN and PBEsol and LAK this cell or the clean one lacks the second, refined self-consistent run, so their difference is less sure.", "r²SCAN": 0.168, "PBEsol": 0.146, "LAK": 0.19}, {"member": "Zn at the Σ3 (111)[1-10] symmetric tilt boundary of Ir (fcc), 3.12 per nm²", "note": "The clean boundary has 0.0979 fΩ m² in r²SCAN. In r²SCAN and PBEsol and LAK and PBEsol+SOC this cell or the clean one lacks the second, refined self-consistent run, so their difference is less sure.", "r²SCAN": 0.257, "PBEsol": 0.253, "LAK": 0.267, "PBEsol+SOC": 0.254}, {"member": "Zn at the Σ3 (111)[1-10] symmetric tilt boundary of Mo (bcc), 2.91 per nm²", "note": "The clean boundary has 0.787 fΩ m² in r²SCAN. In r²SCAN and PBEsol and LAK this cell or the clean one lacks the second, refined self-consistent run, so their difference is less sure. In the transmission's longer slab r²SCAN leaves a force of 0.10 eV/Å on a relaxed atom.", "r²SCAN": 0.074, "PBEsol": 0.054, "LAK": 0.101}, {"member": "Zn at the Σ3 (111)[1-10] symmetric tilt boundary of Rh (fcc), 3.2 per nm²", "note": "The clean boundary has 0.0737 fΩ m² in r²SCAN. In r²SCAN and PBEsol and LAK this cell or the clean one lacks the second, refined self-consistent run, so their difference is less sure.", "r²SCAN": 0.183, "PBEsol": 0.184, "LAK": 0.185}, {"member": "Zn at the Σ3 (112)[1-10] symmetric tilt boundary of Ir (fcc), 2.76 per nm²", "note": "The clean boundary has 0.575 fΩ m² in r²SCAN. In r²SCAN and PBEsol and LAK and PBEsol+SOC this cell or the clean one lacks the second, refined self-consistent run, so their difference is less sure.", "r²SCAN": 0.207, "PBEsol": 0.208, "LAK": 0.216, "PBEsol+SOC": 0.21}, {"member": "Zn at the Σ3 (112)[1-10] symmetric tilt boundary of Mo (bcc), 2.74 per nm²", "note": "The clean boundary has 0.66 fΩ m² in r²SCAN. In r²SCAN and PBEsol and LAK this cell or the clean one lacks the second, refined self-consistent run, so their difference is less sure. In the transmission's longer slab r²SCAN leaves a force of 0.12 eV/Å on a relaxed atom.", "r²SCAN": 0.165, "PBEsol": 0.154, "LAK": 0.183}, {"member": "Zn at the Σ3 (112)[1-10] symmetric tilt boundary of Rh (fcc), 2.83 per nm²", "note": "The clean boundary has 0.368 fΩ m² in r²SCAN. In r²SCAN and PBEsol and LAK this cell or the clean one lacks the second, refined self-consistent run, so their difference is less sure.", "r²SCAN": 0.114, "PBEsol": 0.109, "LAK": 0.115}, {"member": "Zn at the Σ3 (112)[1-10] symmetric tilt boundary of W (bcc), 2.71 per nm²", "note": "The clean boundary has 0.995 fΩ m² in r²SCAN. The methods differ by more than twofold on what the guest adds, so its size is unsettled. In r²SCAN and PBEsol and LAK and PBEsol+SOC this cell or the clean one lacks the second, refined self-consistent run, so their difference is less sure. In the transmission's longer slab r²SCAN leaves a force of 0.11 eV/Å on a relaxed atom.", "r²SCAN": 0.409, "PBEsol": 0.325, "LAK": 0.65, "PBEsol+SOC": 0.34}, {"member": "Zn at the Σ5 (001) twist boundary of Ir (fcc), 2.71 per nm²", "note": "The clean boundary has 0.604 fΩ m² in r²SCAN. In r²SCAN and PBEsol and LAK and PBEsol+SOC this cell or the clean one lacks the second, refined self-consistent run, so their difference is less sure.", "r²SCAN": 0.198, "PBEsol": 0.182, "LAK": 0.222, "PBEsol+SOC": 0.173}, {"member": "Zn at the Σ5 (001) twist boundary of Mo (bcc), 2.01 per nm²", "note": "The clean boundary has 1.12 fΩ m² in r²SCAN. In r²SCAN and PBEsol and LAK this cell or the clean one lacks the second, refined self-consistent run, so their difference is less sure. In the transmission's longer slab r²SCAN leaves a force of 0.12 eV/Å on a relaxed atom.", "r²SCAN": 0.06, "PBEsol": 0.04, "LAK": 0.08}, {"member": "Zn at the Σ5 (001) twist boundary of Rh (fcc), 2.77 per nm²", "note": "The clean boundary has 0.398 fΩ m² in r²SCAN. In r²SCAN and PBEsol and LAK this cell or the clean one lacks the second, refined self-consistent run, so their difference is less sure.", "r²SCAN": 0.095, "PBEsol": 0.09, "LAK": 0.098}, {"member": "Zn at the Σ5 (210)[001] symmetric tilt boundary of Ir (fcc), 3.03 per nm²", "note": "The clean boundary has 0.456 fΩ m² in r²SCAN. In r²SCAN and PBEsol and LAK and PBEsol+SOC this cell or the clean one lacks the second, refined self-consistent run, so their difference is less sure.", "r²SCAN": 0.321, "PBEsol": 0.303, "LAK": 0.346, "PBEsol+SOC": 0.28}, {"member": "Zn at the Σ5 (210)[001] symmetric tilt boundary of Mo (bcc), 1.13 per nm²", "note": "The clean boundary has 0.946 fΩ m² in r²SCAN. In r²SCAN and PBEsol and LAK this cell or the clean one lacks the second, refined self-consistent run, so their difference is less sure.", "r²SCAN": 0.003, "PBEsol": -0.009, "LAK": 0.022}, {"member": "Zn at the Σ5 (210)[001] symmetric tilt boundary of Rh (fcc), 3.1 per nm²", "note": "The clean boundary has 0.309 fΩ m² in r²SCAN. In r²SCAN and PBEsol and LAK this cell or the clean one lacks the second, refined self-consistent run, so their difference is less sure. In the transmission's longer slab r²SCAN leaves a force of 0.12 eV/Å on a relaxed atom.", "r²SCAN": 0.198, "PBEsol": 0.198, "LAK": 0.191}, {"member": "Zn at the Σ5 (210)[001] symmetric tilt boundary of W (bcc), 1.11 per nm²", "note": "The clean boundary has 1.41 fΩ m² in r²SCAN. In r²SCAN and PBEsol and LAK and PBEsol+SOC this cell or the clean one lacks the second, refined self-consistent run, so their difference is less sure. In the transmission's longer slab r²SCAN leaves a force of 0.14 eV/Å on a relaxed atom.", "r²SCAN": 0.09, "PBEsol": 0.06, "LAK": 0.11, "PBEsol+SOC": 0.04}, {"member": "Zn at the Σ5 (310)[001] symmetric tilt boundary of Al (fcc), 3.96 per nm²", "note": "The clean boundary has 0.345 fΩ m² in r²SCAN. In r²SCAN and PBEsol and LAK this cell or the clean one lacks the second, refined self-consistent run, so their difference is less sure.", "r²SCAN": 0.033, "PBEsol": 0.028, "LAK": 0.033}, {"member": "Zn at the Σ5 (310)[001] symmetric tilt boundary of Ir (fcc), 4.28 per nm²", "note": "The clean boundary has 0.789 fΩ m² in r²SCAN. From its start at the searched site the grains slid by 0.6 Å, and neighbours' distances changed by up to 0.5 Å. So the boundary has changed its form, and the added resistance includes that. In r²SCAN and PBEsol and LAK and PBEsol+SOC this cell or the clean one lacks the second, refined self-consistent run, so their difference is less sure. In the transmission's longer slab r²SCAN leaves a force of 0.11 eV/Å on a relaxed atom.", "r²SCAN": -0.06, "PBEsol": -0.068, "LAK": -0.057, "PBEsol+SOC": -0.055}, {"member": "Zn at the Σ5 (310)[001] symmetric tilt boundary of Mo (bcc), 3.19 per nm²", "note": "The clean boundary has 0.668 fΩ m² in r²SCAN. In r²SCAN and PBEsol and LAK this cell or the clean one lacks the second, refined self-consistent run, so their difference is less sure.", "r²SCAN": 0.264, "PBEsol": 0.257, "LAK": 0.274}, {"member": "Zn at the Σ5 (310)[001] symmetric tilt boundary of Rh (fcc), 4.38 per nm²", "note": "The clean boundary has 0.525 fΩ m² in r²SCAN. In r²SCAN and PBEsol and LAK this cell or the clean one lacks the second, refined self-consistent run, so their difference is less sure. In the transmission's longer slab r²SCAN leaves a force of 0.12 eV/Å on a relaxed atom.", "r²SCAN": 0.155, "PBEsol": 0.145, "LAK": 0.161}, {"member": "Zn at the Σ5 (310)[001] symmetric tilt boundary of W (bcc), 3.15 per nm²", "note": "The clean boundary has 1.13 fΩ m² in r²SCAN. In r²SCAN and PBEsol and LAK and PBEsol+SOC this cell or the clean one lacks the second, refined self-consistent run, so their difference is less sure.", "r²SCAN": 0.48, "PBEsol": 0.4, "LAK": 0.7, "PBEsol+SOC": 0.52}, {"member": "Zn at the Σ7 (0001) twist boundary of Ru (hcp), 2.26 per nm²", "note": "The clean boundary has 0.627 fΩ m² in r²SCAN. From its start at the searched site the grains slid by 0.5 Å, and neighbours' distances changed by up to 0.9 Å. So the boundary has changed its form, and the added resistance includes that. In r²SCAN and PBEsol and LAK this cell or the clean one lacks the second, refined self-consistent run, so their difference is less sure.", "r²SCAN": 0.226, "PBEsol": 0.226, "LAK": 0.229}, {"member": "Zn at the Σ7 (21-30)[0001] symmetric tilt boundary of Ru (hcp), 3.28 per nm²", "note": "The clean boundary has 0.576 fΩ m² in r²SCAN. In r²SCAN and PBEsol and LAK this cell or the clean one lacks the second, refined self-consistent run, so their difference is less sure.", "r²SCAN": 0.219, "PBEsol": 0.211, "LAK": 0.228}, {"member": "Zn at the Σ7 (321)[-111] symmetric tilt boundary of Ir (fcc), 3.62 per nm²", "note": "The clean boundary has 0.755 fΩ m² in r²SCAN. In r²SCAN and PBEsol and LAK and PBEsol+SOC this cell or the clean one lacks the second, refined self-consistent run, so their difference is less sure.", "r²SCAN": 0.035, "PBEsol": 0.045, "LAK": 0.019, "PBEsol+SOC": 0.061}, {"member": "Zn at the Σ7 (321)[-111] symmetric tilt boundary of Mo (bcc), 2.69 per nm²", "note": "The clean boundary has 0.767 fΩ m² in r²SCAN. In r²SCAN and PBEsol and LAK this cell or the clean one lacks the second, refined self-consistent run, so their difference is less sure. In the transmission's longer slab r²SCAN leaves a force of 0.12 eV/Å on a relaxed atom.", "r²SCAN": 0.266, "PBEsol": 0.242, "LAK": 0.295}, {"member": "Zn at the Σ7 (321)[-111] symmetric tilt boundary of Rh (fcc), 3.7 per nm²", "note": "The clean boundary has 0.503 fΩ m² in r²SCAN. In r²SCAN and PBEsol and LAK this cell or the clean one lacks the second, refined self-consistent run, so their difference is less sure.", "r²SCAN": -0.02, "PBEsol": -0.018, "LAK": -0.018}, {"member": "Zn at the Σ9 (114)[1-10] symmetric tilt boundary of Ir (fcc), 3.19 per nm²", "note": "The clean boundary has 0.55 fΩ m² in r²SCAN. Few or none of the search's random starts led straight to this form, so a lower one may well exist. In r²SCAN and PBEsol and LAK and PBEsol+SOC this cell or the clean one lacks the second, refined self-consistent run, so their difference is less sure.", "r²SCAN": 0.101, "PBEsol": 0.09, "LAK": 0.116, "PBEsol+SOC": 0.096}, {"member": "Zn at the Σ9 (114)[1-10] symmetric tilt boundary of Mo (bcc), 2.37 per nm²", "note": "The clean boundary has 0.891 fΩ m² in r²SCAN. In r²SCAN and PBEsol and LAK this cell or the clean one lacks the second, refined self-consistent run, so their difference is less sure.", "r²SCAN": -0.06, "PBEsol": -0.034, "LAK": -0.087}, {"member": "Zn at the Σ9 (114)[1-10] symmetric tilt boundary of Rh (fcc), 3.26 per nm²", "note": "The clean boundary has 0.41 fΩ m² in r²SCAN. In r²SCAN and PBEsol and LAK this cell or the clean one lacks the second, refined self-consistent run, so their difference is less sure.", "r²SCAN": 0.181, "PBEsol": 0.181, "LAK": 0.18}, {"member": "Zn at the Σ9 (114)[1-10] symmetric tilt boundary of W (bcc), 2.35 per nm²", "note": "The clean boundary has 1.32 fΩ m² in r²SCAN. In r²SCAN and PBEsol and LAK and PBEsol+SOC this cell or the clean one lacks the second, refined self-consistent run, so their difference is less sure. In the transmission's longer slab r²SCAN leaves a force of 0.11 eV/Å on a relaxed atom.", "r²SCAN": -0.02, "PBEsol": -0.02, "LAK": -0.02, "PBEsol+SOC": -0.11}, {"member": "Zn at the Σ9 (221)[1-10] symmetric tilt boundary of Mo (bcc), 3.36 per nm²", "note": "The clean boundary has 0.894 fΩ m² in r²SCAN. In r²SCAN and PBEsol and LAK this cell or the clean one lacks the second, refined self-consistent run, so their difference is less sure. In the transmission's longer slab r²SCAN leaves a force of 0.10 eV/Å on a relaxed atom.", "r²SCAN": 0.156, "PBEsol": 0.132, "LAK": 0.207}, {"member": "Zn at the Σ9 (221)[1-10] symmetric tilt boundary of Rh (fcc), 2.31 per nm²", "note": "The clean boundary has 0.404 fΩ m² in r²SCAN. In r²SCAN and PBEsol and LAK this cell or the clean one lacks the second, refined self-consistent run, so their difference is less sure.", "r²SCAN": 0.08, "PBEsol": 0.078, "LAK": 0.082}, {"member": "Zn in place of Al at the (101)[010] symmetric tilt boundary of CuAl2 (θ phase), 4.34 per nm²", "note": "The clean boundary has 0.669 fΩ m² in r²SCAN. In r²SCAN and PBEsol and LAK this cell or the clean one lacks the second, refined self-consistent run, so their difference is less sure.", "r²SCAN": -0.07, "PBEsol": -0.072, "LAK": -0.063}, {"member": "Zn in place of Al at the (112)[1-10] symmetric tilt boundary of CuAl2 (θ phase), 1.21 per nm²", "note": "The clean boundary has 0.588 fΩ m² in r²SCAN. Its disturbed atoms lie in separate layers, or spread over more than 9 Å, so it may include a fault beside the named boundary, and its values are those of the whole. Few or none of the search's random starts led straight to this form, so a lower one may well exist. In r²SCAN and PBEsol and LAK this cell or the clean one lacks the second, refined self-consistent run, so their difference is less sure.", "r²SCAN": -0.01, "PBEsol": -0.011, "LAK": -0.009}, {"member": "Zn in place of Al at the (211) twin boundary of CuAl2 (θ phase), 2.71 per nm²", "note": "The clean boundary has 0.914 fΩ m² in r²SCAN. Its disturbed atoms lie in separate layers, or spread over more than 9 Å, so it may include a fault beside the named boundary, and its values are those of the whole. In r²SCAN and PBEsol and LAK this cell or the clean one lacks the second, refined self-consistent run, so their difference is less sure.", "r²SCAN": 0.079, "PBEsol": 0.08, "LAK": 0.079}, {"member": "Zn in place of Al at the Σ3 (111)[1-10] symmetric tilt boundary of NiAl (CsCl type), 3.52 per nm²", "note": "The clean boundary has 0.7 fΩ m² in r²SCAN. In r²SCAN the guest hardly binds to this boundary, if at all, so it wouldn't gather there. Its site lies 3.5 Å from the plane, inside a grain. In r²SCAN and PBEsol and LAK this cell or the clean one lacks the second, refined self-consistent run, so their difference is less sure.", "r²SCAN": 0.083, "PBEsol": 0.084, "LAK": 0.087}, {"member": "Zn in place of Al at the Σ3 (111)[1-10] symmetric tilt boundary of RuAl (CsCl type), 3.24 per nm²", "note": "The clean boundary has 1.5 fΩ m² in r²SCAN. In r²SCAN and PBEsol and LAK this cell or the clean one lacks the second, refined self-consistent run, so their difference is less sure.", "r²SCAN": -0.08, "PBEsol": -0.1, "LAK": -0.09}, {"member": "Zn in place of Al at the Σ3 (112)[1-10] symmetric tilt boundary of NiAl (CsCl type), 2.49 per nm²", "note": "The clean boundary has 0.291 fΩ m² in r²SCAN. In r²SCAN and PBEsol and LAK this cell or the clean one lacks the second, refined self-consistent run, so their difference is less sure.", "r²SCAN": 0.014, "PBEsol": 0.014, "LAK": 0.013}, {"member": "Zn in place of Al at the Σ3 (112)[1-10] symmetric tilt boundary of RuAl (CsCl type), 2.29 per nm²", "note": "The clean boundary has 0.655 fΩ m² in r²SCAN. In r²SCAN and PBEsol and LAK this cell or the clean one lacks the second, refined self-consistent run, so their difference is less sure.", "r²SCAN": 0.039, "PBEsol": 0.037, "LAK": 0.046}, {"member": "Zn in place of Al at the Σ5 (210)[001] symmetric tilt boundary of Al3Sc (L12), 2.68 per nm²", "note": "The clean boundary has 1.54 fΩ m² in r²SCAN. In r²SCAN and PBEsol and LAK this cell or the clean one lacks the second, refined self-consistent run, so their difference is less sure.", "r²SCAN": 0.33, "PBEsol": 0.3, "LAK": 0.34}, {"member": "Zn in place of Al at the Σ5 (310)[001] symmetric tilt boundary of Al3Sc (L12), 1.89 per nm²", "note": "The clean boundary has 1.79 fΩ m² in r²SCAN. In r²SCAN and PBEsol and LAK this cell or the clean one lacks the second, refined self-consistent run, so their difference is less sure.", "r²SCAN": 0.06, "PBEsol": 0.06, "LAK": 0.07}, {"member": "Zn in place of Al at the Σ5 (310)[001] symmetric tilt boundary of CuAl2 (θ phase), 2.2 per nm²", "note": "The clean boundary has 0.502 fΩ m² in r²SCAN. Its disturbed atoms lie in separate layers, or spread over more than 9 Å, so it may include a fault beside the named boundary, and its values are those of the whole. In r²SCAN and PBEsol and LAK this cell or the clean one lacks the second, refined self-consistent run, so their difference is less sure.", "r²SCAN": 0.015, "PBEsol": 0.013, "LAK": 0.013}, {"member": "Zn in place of Al at the Σ5 (310)[001] symmetric tilt boundary of NiAl (CsCl type), 3.86 per nm²", "note": "The clean boundary has 0.575 fΩ m² in r²SCAN. In r²SCAN and PBEsol and LAK this cell or the clean one lacks the second, refined self-consistent run, so their difference is less sure.", "r²SCAN": -0.035, "PBEsol": -0.025, "LAK": -0.046}, {"member": "Zn in place of Al at the Σ5 (310)[001] symmetric tilt boundary of RuAl (CsCl type), 3.55 per nm²", "note": "The clean boundary has 2.39 fΩ m² in r²SCAN. In r²SCAN and PBEsol and LAK this cell or the clean one lacks the second, refined self-consistent run, so their difference is less sure. In the transmission's longer slab r²SCAN leaves a force of 0.11 eV/Å on a relaxed atom.", "r²SCAN": 0.16, "PBEsol": 0.1, "LAK": 0.23}, {"member": "Zn in place of Co at the Σ11 (113)[1-10] symmetric tilt boundary of CoSi2 (fluorite), 2.13 per nm²", "note": "The clean boundary has 1.99 fΩ m² in r²SCAN. In r²SCAN and PBEsol and LAK this cell or the clean one lacks the second, refined self-consistent run, so their difference is less sure.", "r²SCAN": 0.56, "PBEsol": 0.49, "LAK": 0.64}, {"member": "Zn in place of Cu at the (101)[010] symmetric tilt boundary of CuAl2 (θ phase), 4.34 per nm²", "note": "The clean boundary has 0.669 fΩ m² in r²SCAN. In r²SCAN the guest hardly binds to this boundary, if at all, so it wouldn't gather there. Its site lies 0.0 Å from the plane. In r²SCAN and PBEsol and LAK this cell or the clean one lacks the second, refined self-consistent run, so their difference is less sure.", "r²SCAN": 0.061, "PBEsol": 0.051, "LAK": 0.066}, {"member": "Zn in place of Cu at the (112)[1-10] symmetric tilt boundary of CuAl2 (θ phase), 1.21 per nm²", "note": "The clean boundary has 0.588 fΩ m² in r²SCAN. Its disturbed atoms lie in separate layers, or spread over more than 9 Å, so it may include a fault beside the named boundary, and its values are those of the whole. Few or none of the search's random starts led straight to this form, so a lower one may well exist. In r²SCAN and PBEsol and LAK this cell or the clean one lacks the second, refined self-consistent run, so their difference is less sure.", "r²SCAN": 0.002, "PBEsol": 0.002, "LAK": 0.002}, {"member": "Zn in place of Cu at the (211) twin boundary of CuAl2 (θ phase), 2.71 per nm²", "note": "The clean boundary has 0.914 fΩ m² in r²SCAN. Its disturbed atoms lie in separate layers, or spread over more than 9 Å, so it may include a fault beside the named boundary, and its values are those of the whole. In r²SCAN and PBEsol and LAK this cell or the clean one lacks the second, refined self-consistent run, so their difference is less sure.", "r²SCAN": 0.018, "PBEsol": 0.022, "LAK": 0.018}, {"member": "Zn in place of Cu at the Σ5 (310)[001] symmetric tilt boundary of CuAl2 (θ phase), 2.2 per nm²", "note": "The clean boundary has 0.502 fΩ m² in r²SCAN. Its disturbed atoms lie in separate layers, or spread over more than 9 Å, so it may include a fault beside the named boundary, and its values are those of the whole. In r²SCAN the guest hardly binds to this boundary, if at all, so it wouldn't gather there. Its site lies 1.9 Å from the plane. In r²SCAN and PBEsol and LAK this cell or the clean one lacks the second, refined self-consistent run, so their difference is less sure.", "r²SCAN": 0.032, "PBEsol": 0.039, "LAK": 0.03}, {"member": "Zn in place of Mo at the (112)[1-10] symmetric tilt boundary of MoSi2 (C11b), 2.44 per nm²", "note": "The clean boundary has 14.8 fΩ m² in r²SCAN. In r²SCAN and PBEsol and LAK this cell or the clean one lacks the second, refined self-consistent run, so their difference is less sure. That matters more in this crystal. In the transmission's longer slab r²SCAN leaves a force of 0.11 eV/Å on a relaxed atom. In r²SCAN, PBEsol and LAK: a crystal has few channels. ", "r²SCAN": -7.7, "PBEsol": -5.7, "LAK": -9.4}, {"member": "Zn in place of Ni at the (011) twin boundary of NiSi (MnP type), 3.01 per nm²", "note": "The clean boundary has 1.84 fΩ m² in r²SCAN. In r²SCAN and PBEsol and LAK this cell or the clean one lacks the second, refined self-consistent run, so their difference is less sure.", "r²SCAN": 0.04, "PBEsol": 0.07, "LAK": 0.02}, {"member": "Zn in place of Ni at the (110) twin boundary of NiSi (MnP type), 2.94 per nm²", "note": "The clean boundary has 1.17 fΩ m² in r²SCAN. From its start at the searched site the grains slid by 0.4 Å, and neighbours' distances changed by up to 0.3 Å. So the boundary has changed its form, and the added resistance includes that. In r²SCAN and PBEsol and LAK this cell or the clean one lacks the second, refined self-consistent run, so their difference is less sure.", "r²SCAN": -0.01, "PBEsol": -0.02, "LAK": 0.0}, {"member": "Zn in place of Ni at the Σ3 (111)[1-10] symmetric tilt boundary of NiAl (CsCl type), 3.52 per nm²", "note": "The clean boundary has 0.7 fΩ m² in r²SCAN. In r²SCAN and PBEsol and LAK this cell or the clean one lacks the second, refined self-consistent run, so their difference is less sure.", "r²SCAN": 0.109, "PBEsol": 0.108, "LAK": 0.105}, {"member": "Zn in place of Ni at the Σ3 (112)[1-10] symmetric tilt boundary of NiAl (CsCl type), 2.49 per nm²", "note": "The clean boundary has 0.291 fΩ m² in r²SCAN. In r²SCAN and PBEsol and LAK this cell or the clean one lacks the second, refined self-consistent run, so their difference is less sure.", "r²SCAN": 0.033, "PBEsol": 0.03, "LAK": 0.034}, {"member": "Zn in place of Ni at the Σ5 (310)[001] symmetric tilt boundary of NiAl (CsCl type), 3.86 per nm²", "note": "The clean boundary has 0.575 fΩ m² in r²SCAN. From its start at the searched site the grains slid by 0.6 Å, and neighbours' distances changed by up to 0.5 Å. So the boundary has changed its form, and the added resistance includes that. In r²SCAN and PBEsol and LAK this cell or the clean one lacks the second, refined self-consistent run, so their difference is less sure.", "r²SCAN": 0.18, "PBEsol": 0.168, "LAK": 0.197}, {"member": "Zn in place of Ni at the Σ9 (221)[1-10] symmetric tilt boundary of NiAl (CsCl type), 4.06 per nm²", "note": "The clean boundary has 1.11 fΩ m² in r²SCAN. Few or none of the search's random starts led straight to this form, so a lower one may well exist. In r²SCAN and PBEsol and LAK this cell or the clean one lacks the second, refined self-consistent run, so their difference is less sure.", "r²SCAN": -0.1, "PBEsol": -0.09, "LAK": -0.12}, {"member": "Zn in place of Ru at the Σ3 (111)[1-10] symmetric tilt boundary of RuAl (CsCl type), 3.24 per nm²", "note": "The clean boundary has 1.5 fΩ m² in r²SCAN. In r²SCAN and PBEsol and LAK this cell or the clean one lacks the second, refined self-consistent run, so their difference is less sure.", "r²SCAN": 0.59, "PBEsol": 0.46, "LAK": 0.71}, {"member": "Zn in place of Ru at the Σ3 (112)[1-10] symmetric tilt boundary of RuAl (CsCl type), 2.29 per nm²", "note": "The clean boundary has 0.655 fΩ m² in r²SCAN. In r²SCAN and PBEsol and LAK this cell or the clean one lacks the second, refined self-consistent run, so their difference is less sure.", "r²SCAN": 0.41, "PBEsol": 0.416, "LAK": 0.403}, {"member": "Zn in place of Ru at the Σ5 (310)[001] symmetric tilt boundary of RuAl (CsCl type), 3.55 per nm²", "note": "The clean boundary has 2.39 fΩ m² in r²SCAN. In r²SCAN and PBEsol and LAK this cell or the clean one lacks the second, refined self-consistent run, so their difference is less sure. In the transmission's longer slab r²SCAN leaves a force of 0.11 eV/Å on a relaxed atom.", "r²SCAN": -0.18, "PBEsol": -0.15, "LAK": -0.21}, {"member": "Zn in place of Sc at the Σ5 (210)[001] symmetric tilt boundary of Al3Sc (L12), 2.68 per nm²", "note": "The clean boundary has 1.54 fΩ m² in r²SCAN. In r²SCAN and PBEsol and LAK this cell or the clean one lacks the second, refined self-consistent run, so their difference is less sure.", "r²SCAN": 0.57, "PBEsol": 0.58, "LAK": 0.56}, {"member": "Zn in place of Sc at the Σ5 (310)[001] symmetric tilt boundary of Al3Sc (L12), 1.89 per nm²", "note": "The clean boundary has 1.79 fΩ m² in r²SCAN. In r²SCAN and PBEsol and LAK this cell or the clean one lacks the second, refined self-consistent run, so their difference is less sure.", "r²SCAN": -0.12, "PBEsol": -0.14, "LAK": -0.1}, {"member": "Zn in place of Si at the (011) twin boundary of NiSi (MnP type), 3.01 per nm²", "note": "The clean boundary has 1.84 fΩ m² in r²SCAN. In r²SCAN the guest hardly binds to this boundary, if at all, so it wouldn't gather there. Its site lies 1.0 Å from the plane. In r²SCAN and PBEsol and LAK this cell or the clean one lacks the second, refined self-consistent run, so their difference is less sure.", "r²SCAN": 0.99, "PBEsol": 0.92, "LAK": 1.04}, {"member": "Zn in place of Si at the (011) twin boundary of TiSi2 (C54), 3.53 per nm²", "note": "The clean boundary has 0.827 fΩ m² in r²SCAN. In r²SCAN and PBEsol and LAK this cell or the clean one lacks the second, refined self-consistent run, so their difference is less sure.", "r²SCAN": 0.704, "PBEsol": 0.703, "LAK": 0.698}, {"member": "Zn in place of Si at the (110) twin boundary of NiSi (MnP type), 2.94 per nm²", "note": "The clean boundary has 1.17 fΩ m² in r²SCAN. In r²SCAN and PBEsol and LAK this cell or the clean one lacks the second, refined self-consistent run, so their difference is less sure.", "r²SCAN": 0.21, "PBEsol": 0.18, "LAK": 0.24}, {"member": "Zn in place of Si at the (112)[1-10] symmetric tilt boundary of MoSi2 (C11b), 2.44 per nm²", "note": "The clean boundary has 14.8 fΩ m² in r²SCAN. In r²SCAN and PBEsol and LAK this cell or the clean one lacks the second, refined self-consistent run, so their difference is less sure. That matters more in this crystal. In the transmission's longer slab r²SCAN leaves a force of 0.11 eV/Å on a relaxed atom. In r²SCAN, PBEsol and LAK: a crystal has few channels. ", "r²SCAN": 31.9, "PBEsol": 28.3, "LAK": 38.8}, {"member": "Zn in place of Si at the (131) twin boundary of TiSi2 (C54), 2.74 per nm²", "note": "The clean boundary has 1.94 fΩ m² in r²SCAN. In r²SCAN and PBEsol and LAK this cell or the clean one lacks the second, refined self-consistent run, so their difference is less sure.", "r²SCAN": -0.19, "PBEsol": -0.16, "LAK": -0.2}, {"member": "Zn in place of Si at the Σ11 (113)[1-10] symmetric tilt boundary of CoSi2 (fluorite), 2.13 per nm²", "note": "The clean boundary has 1.99 fΩ m² in r²SCAN. In r²SCAN and PBEsol and LAK this cell or the clean one lacks the second, refined self-consistent run, so their difference is less sure.", "r²SCAN": -0.66, "PBEsol": -0.58, "LAK": -0.71}, {"member": "Zn in place of Ti at the (011) twin boundary of TiSi2 (C54), 3.53 per nm²", "note": "The clean boundary has 0.827 fΩ m² in r²SCAN. In r²SCAN and PBEsol and LAK this cell or the clean one lacks the second, refined self-consistent run, so their difference is less sure.", "r²SCAN": 2.1, "PBEsol": 2.17, "LAK": 2.0}, {"member": "Zn in place of Ti at the (113) twin boundary of TiSi2 (C54), 2.79 per nm²", "note": "The clean boundary has 1.67 fΩ m² in r²SCAN. In r²SCAN and PBEsol and LAK this cell or the clean one lacks the second, refined self-consistent run, so their difference is less sure.", "r²SCAN": 0.21, "PBEsol": 0.24, "LAK": 0.21}, {"member": "Zn in place of Ti at the (131) twin boundary of TiSi2 (C54), 2.74 per nm²", "note": "The clean boundary has 1.94 fΩ m² in r²SCAN. In r²SCAN and PBEsol and LAK this cell or the clean one lacks the second, refined self-consistent run, so their difference is less sure.", "r²SCAN": 0.44, "PBEsol": 0.49, "LAK": 0.39}], "agreement": {"margin": 0.004, "all methods": {"on_each_member's_sign": {"agree": 94, "disagree": 2, "too_close_to_tell": 8}, "on_each_pair's_order": {"agree": 5027, "disagree": 153, "too_close_to_tell": 176}}, "PBEsol against r²SCAN": {"on_each_member's_sign": {"agree": 96, "disagree": 0, "too_close_to_tell": 8}, "on_each_pair's_order": {"agree": 5158, "disagree": 43, "too_close_to_tell": 155}, "mean_difference": -0.0205, "mean_absolute_difference_as_percent_of_the_mean_size": 12.4, "mean_absolute_difference_in_changes_between_members_as_percent_of_their_mean_size": 13.1}, "LAK against r²SCAN": {"on_each_member's_sign": {"agree": 94, "disagree": 1, "too_close_to_tell": 9}, "on_each_pair's_order": {"agree": 5113, "disagree": 70, "too_close_to_tell": 173}, "mean_difference": 0.0589, "mean_absolute_difference_as_percent_of_the_mean_size": 18.3, "mean_absolute_difference_in_changes_between_members_as_percent_of_their_mean_size": 19.6}, "PBEsol+SOC against r²SCAN": {"on_each_member's_sign": {"agree": 12, "disagree": 0}, "on_each_pair's_order": {"agree": 63, "disagree": 2, "too_close_to_tell": 1}, "mean_difference": -0.0187, "mean_absolute_difference_as_percent_of_the_mean_size": 15.8, "mean_absolute_difference_in_changes_between_members_as_percent_of_their_mean_size": 22.9}}}, {"quantity": "the added resistance, in % of the clean boundary's", "methods_and_checks": [{"for": ["Zn at the Σ11 (113)[1-10] symmetric tilt boundary of Cu (fcc), 3.14 per nm²", "Zn at the Σ11 (332)[1-10] symmetric tilt boundary of Cu (fcc), 3.34 per nm²", "Zn at the Σ13 (320)[001] symmetric tilt boundary of Cu (fcc), 4.34 per nm²", "Zn at the Σ13 (431)[-111] symmetric tilt boundary of Cu (fcc), 3.07 per nm²", "Zn at the Σ13 (510)[001] symmetric tilt boundary of Cu (fcc), 3.07 per nm²", "Zn at the Σ17 (410)[001] symmetric tilt boundary of Cu (fcc), 3.79 per nm²", "Zn at the Σ19 (331)[1-10] symmetric tilt boundary of Cu (fcc), 3.59 per nm²", "Zn at the Σ27 (115)[1-10] symmetric tilt boundary of Cu (fcc), 3.01 per nm²", "Zn at the Σ3 (111)[1-10] symmetric tilt boundary of Cu (fcc), 3.01 per nm²", "Zn at the Σ3 (112)[1-10] symmetric tilt boundary of Cu (fcc), 3.19 per nm²", "Zn at the Σ5 (001) twist boundary of Cu (fcc), 3.13 per nm²", "Zn at the Σ5 (210)[001] symmetric tilt boundary of Cu (fcc), 3.5 per nm²", "Zn at the Σ5 (310)[001] symmetric tilt boundary of Cu (fcc), 2.47 per nm²", "Zn at the Σ7 (111) twist boundary of Cu (fcc), 2.58 per nm²", "Zn at the Σ7 (321)[-111] symmetric tilt boundary of Cu (fcc), 4.18 per nm²", "Zn at the Σ9 (114)[1-10] symmetric tilt boundary of Cu (fcc), 3.69 per nm²", "Zn at the Σ9 (221)[1-10] symmetric tilt boundary of Cu (fcc), 2.61 per nm²", "Zn at the (10-11)[1-210] symmetric tilt boundary of Ru (hcp), 2.53 per nm²", "Zn at the (10-12)[1-210] symmetric tilt boundary of Ru (hcp), 2.92 per nm²", "Zn at the (10-13)[1-210] symmetric tilt boundary of Ru (hcp), 2.25 per nm²", "Zn at the (11-21)[1-100] symmetric tilt boundary of Ru (hcp), 2.39 per nm²", "Zn at the (11-22)[1-100] symmetric tilt boundary of Ru (hcp), 4.23 per nm²", "Zn at the (11-23)[1-100] symmetric tilt boundary of Ru (hcp), 3.63 per nm²", "Zn at the (11-24)[1-100] symmetric tilt boundary of Ru (hcp), 3.1 per nm²", "Zn at the (20-21)[1-210] symmetric tilt boundary of Ru (hcp), 4.18 per nm²", "Zn at the (21-31) twin boundary of Ru (hcp), 3.21 per nm²", "Zn at the Σ11 (113)[1-10] symmetric tilt boundary of Al (fcc), 2.52 per nm²", "Zn at the Σ11 (113)[1-10] symmetric tilt boundary of Mo (bcc), 3.04 per nm²", "Zn at the Σ11 (113)[1-10] symmetric tilt boundary of Rh (fcc), 2.78 per nm²", "Zn at the Σ11 (332)[1-10] symmetric tilt boundary of Mo (bcc), 4.3 per nm²", "Zn at the Σ13 (431)[-111] symmetric tilt boundary of Mo (bcc), 3.95 per nm²", "Zn at the Σ13 (510)[001] symmetric tilt boundary of Mo (bcc), 3.95 per nm²", "Zn at the Σ17 (530)[001] symmetric tilt boundary of Mo (bcc), 3.46 per nm²", "Zn at the Σ19 (116)[1-10] symmetric tilt boundary of Mo (bcc), 3.27 per nm²", "Zn at the Σ3 (110) twist boundary of Mo (bcc), 2.37 per nm²", "Zn at the Σ3 (111)[1-10] symmetric tilt boundary of Mo (bcc), 2.91 per nm²", "Zn at the Σ3 (111)[1-10] symmetric tilt boundary of Rh (fcc), 3.2 per nm²", "Zn at the Σ3 (112)[1-10] symmetric tilt boundary of Mo (bcc), 2.74 per nm²", "Zn at the Σ3 (112)[1-10] symmetric tilt boundary of Rh (fcc), 2.83 per nm²", "Zn at the Σ5 (001) twist boundary of Mo (bcc), 2.01 per nm²", "Zn at the Σ5 (001) twist boundary of Rh (fcc), 2.77 per nm²", "Zn at the Σ5 (210)[001] symmetric tilt boundary of Mo (bcc), 1.13 per nm²", "Zn at the Σ5 (210)[001] symmetric tilt boundary of Rh (fcc), 3.1 per nm²", "Zn at the Σ5 (310)[001] symmetric tilt boundary of Al (fcc), 3.96 per nm²", "Zn at the Σ5 (310)[001] symmetric tilt boundary of Mo (bcc), 3.19 per nm²", "Zn at the Σ5 (310)[001] symmetric tilt boundary of Rh (fcc), 4.38 per nm²", "Zn at the Σ7 (0001) twist boundary of Ru (hcp), 2.26 per nm²", "Zn at the Σ7 (21-30)[0001] symmetric tilt boundary of Ru (hcp), 3.28 per nm²", "Zn at the Σ7 (321)[-111] symmetric tilt boundary of Mo (bcc), 2.69 per nm²", "Zn at the Σ7 (321)[-111] symmetric tilt boundary of Rh (fcc), 3.7 per nm²", "Zn at the Σ9 (114)[1-10] symmetric tilt boundary of Mo (bcc), 2.37 per nm²", "Zn at the Σ9 (114)[1-10] symmetric tilt boundary of Rh (fcc), 3.26 per nm²", "Zn at the Σ9 (221)[1-10] symmetric tilt boundary of Mo (bcc), 3.36 per nm²", "Zn at the Σ9 (221)[1-10] symmetric tilt boundary of Rh (fcc), 2.31 per nm²", "Zn in place of Al at the (101)[010] symmetric tilt boundary of CuAl2 (θ phase), 4.34 per nm²", "Zn in place of Al at the (112)[1-10] symmetric tilt boundary of CuAl2 (θ phase), 1.21 per nm²", "Zn in place of Al at the (211) twin boundary of CuAl2 (θ phase), 2.71 per nm²", "Zn in place of Al at the Σ3 (111)[1-10] symmetric tilt boundary of NiAl (CsCl type), 3.52 per nm²", "Zn in place of Al at the Σ3 (111)[1-10] symmetric tilt boundary of RuAl (CsCl type), 3.24 per nm²", "Zn in place of Al at the Σ3 (112)[1-10] symmetric tilt boundary of NiAl (CsCl type), 2.49 per nm²", "Zn in place of Al at the Σ3 (112)[1-10] symmetric tilt boundary of RuAl (CsCl type), 2.29 per nm²", "Zn in place of Al at the Σ5 (210)[001] symmetric tilt boundary of Al3Sc (L12), 2.68 per nm²", "Zn in place of Al at the Σ5 (310)[001] symmetric tilt boundary of Al3Sc (L12), 1.89 per nm²", "Zn in place of Al at the Σ5 (310)[001] symmetric tilt boundary of CuAl2 (θ phase), 2.2 per nm²", "Zn in place of Al at the Σ5 (310)[001] symmetric tilt boundary of NiAl (CsCl type), 3.86 per nm²", "Zn in place of Al at the Σ5 (310)[001] symmetric tilt boundary of RuAl (CsCl type), 3.55 per nm²", "Zn in place of Co at the Σ11 (113)[1-10] symmetric tilt boundary of CoSi2 (fluorite), 2.13 per nm²", "Zn in place of Cu at the (101)[010] symmetric tilt boundary of CuAl2 (θ phase), 4.34 per nm²", "Zn in place of Cu at the (112)[1-10] symmetric tilt boundary of CuAl2 (θ phase), 1.21 per nm²", "Zn in place of Cu at the (211) twin boundary of CuAl2 (θ phase), 2.71 per nm²", "Zn in place of Cu at the Σ5 (310)[001] symmetric tilt boundary of CuAl2 (θ phase), 2.2 per nm²", "Zn in place of Mo at the (112)[1-10] symmetric tilt boundary of MoSi2 (C11b), 2.44 per nm²", "Zn in place of Ni at the (011) twin boundary of NiSi (MnP type), 3.01 per nm²", "Zn in place of Ni at the (110) twin boundary of NiSi (MnP type), 2.94 per nm²", "Zn in place of Ni at the Σ3 (111)[1-10] symmetric tilt boundary of NiAl (CsCl type), 3.52 per nm²", "Zn in place of Ni at the Σ3 (112)[1-10] symmetric tilt boundary of NiAl (CsCl type), 2.49 per nm²", "Zn in place of Ni at the Σ5 (310)[001] symmetric tilt boundary of NiAl (CsCl type), 3.86 per nm²", "Zn in place of Ni at the Σ9 (221)[1-10] symmetric tilt boundary of NiAl (CsCl type), 4.06 per nm²", "Zn in place of Ru at the Σ3 (111)[1-10] symmetric tilt boundary of RuAl (CsCl type), 3.24 per nm²", "Zn in place of Ru at the Σ3 (112)[1-10] symmetric tilt boundary of RuAl (CsCl type), 2.29 per nm²", "Zn in place of Ru at the Σ5 (310)[001] symmetric tilt boundary of RuAl (CsCl type), 3.55 per nm²", "Zn in place of Sc at the Σ5 (210)[001] symmetric tilt boundary of Al3Sc (L12), 2.68 per nm²", "Zn in place of Sc at the Σ5 (310)[001] symmetric tilt boundary of Al3Sc (L12), 1.89 per nm²", "Zn in place of Si at the (011) twin boundary of NiSi (MnP type), 3.01 per nm²", "Zn in place of Si at the (011) twin boundary of TiSi2 (C54), 3.53 per nm²", "Zn in place of Si at the (110) twin boundary of NiSi (MnP type), 2.94 per nm²", "Zn in place of Si at the (112)[1-10] symmetric tilt boundary of MoSi2 (C11b), 2.44 per nm²", "Zn in place of Si at the (131) twin boundary of TiSi2 (C54), 2.74 per nm²", "Zn in place of Si at the Σ11 (113)[1-10] symmetric tilt boundary of CoSi2 (fluorite), 2.13 per nm²", "Zn in place of Ti at the (011) twin boundary of TiSi2 (C54), 3.53 per nm²", "Zn in place of Ti at the (113) twin boundary of TiSi2 (C54), 2.79 per nm²", "Zn in place of Ti at the (131) twin boundary of TiSi2 (C54), 2.74 per nm²"], "about": "Landauer transmission from plane-wave DFT, in r²SCAN, PBEsol and LAK (the meta-GGA of Lebeda, Aschebrock and Kümmel), across one flat, ordered boundary that r²SCAN relaxed from potentials' proposals. The resistance leaves out the perfect crystals' ballistic one. We found no usable measurement of what a known amount of an impurity adds to a boundary's resistance. On elemental metals' clean boundaries this method missed its lab check, as in earlier studies, since real polycrystals resisted up to several times as much. The guests are an ordered array, relaxed from the lowest site that a dilute search found."}, {"for": ["Zn at the Σ11 (113)[1-10] symmetric tilt boundary of Ir (fcc), 2.72 per nm²", "Zn at the Σ3 (111)[1-10] symmetric tilt boundary of Ir (fcc), 3.12 per nm²", "Zn at the Σ3 (112)[1-10] symmetric tilt boundary of Ir (fcc), 2.76 per nm²", "Zn at the Σ3 (112)[1-10] symmetric tilt boundary of W (bcc), 2.71 per nm²", "Zn at the Σ5 (001) twist boundary of Ir (fcc), 2.71 per nm²", "Zn at the Σ5 (210)[001] symmetric tilt boundary of Ir (fcc), 3.03 per nm²", "Zn at the Σ5 (210)[001] symmetric tilt boundary of W (bcc), 1.11 per nm²", "Zn at the Σ5 (310)[001] symmetric tilt boundary of Ir (fcc), 4.28 per nm²", "Zn at the Σ5 (310)[001] symmetric tilt boundary of W (bcc), 3.15 per nm²", "Zn at the Σ7 (321)[-111] symmetric tilt boundary of Ir (fcc), 3.62 per nm²", "Zn at the Σ9 (114)[1-10] symmetric tilt boundary of Ir (fcc), 3.19 per nm²", "Zn at the Σ9 (114)[1-10] symmetric tilt boundary of W (bcc), 2.35 per nm²"], "about": "Landauer transmission from plane-wave DFT, in r²SCAN, PBEsol, LAK (the meta-GGA of Lebeda, Aschebrock and Kümmel) and PBEsol+SOC (with spin–orbit coupling), across one flat, ordered boundary that r²SCAN relaxed from potentials' proposals. The resistance leaves out the perfect crystals' ballistic one. We found no usable measurement of what a known amount of an impurity adds to a boundary's resistance. On elemental metals' clean boundaries this method missed its lab check, as in earlier studies, since real polycrystals resisted up to several times as much. The guests are an ordered array, relaxed from the lowest site that a dilute search found."}], "members": [{"member": "Zn at the Σ11 (113)[1-10] symmetric tilt boundary of Cu (fcc), 3.14 per nm²", "note": "The clean boundary has 0.065 fΩ m² in r²SCAN. In r²SCAN and PBEsol and LAK this cell or the clean one lacks the second, refined self-consistent run, so their difference is less sure.", "r²SCAN": 20.0, "PBEsol": 19.0, "LAK": 21.0}, {"member": "Zn at the Σ11 (332)[1-10] symmetric tilt boundary of Cu (fcc), 3.34 per nm²", "note": "The clean boundary has 0.183 fΩ m² in r²SCAN. In r²SCAN and PBEsol and LAK this cell or the clean one lacks the second, refined self-consistent run, so their difference is less sure.", "r²SCAN": 2.0, "PBEsol": 1.0, "LAK": 3.0}, {"member": "Zn at the Σ13 (320)[001] symmetric tilt boundary of Cu (fcc), 4.34 per nm²", "note": "The clean boundary has 0.117 fΩ m² in r²SCAN. In r²SCAN and PBEsol and LAK this cell or the clean one lacks the second, refined self-consistent run, so their difference is less sure.", "r²SCAN": -4.0, "PBEsol": -3.0, "LAK": -3.0}, {"member": "Zn at the Σ13 (431)[-111] symmetric tilt boundary of Cu (fcc), 3.07 per nm²", "note": "The clean boundary has 0.141 fΩ m² in r²SCAN. In r²SCAN and PBEsol and LAK this cell or the clean one lacks the second, refined self-consistent run, so their difference is less sure.", "r²SCAN": -9.0, "PBEsol": -9.0, "LAK": -7.0}, {"member": "Zn at the Σ13 (510)[001] symmetric tilt boundary of Cu (fcc), 3.07 per nm²", "note": "The clean boundary has 0.112 fΩ m² in r²SCAN. In r²SCAN and PBEsol and LAK this cell or the clean one lacks the second, refined self-consistent run, so their difference is less sure.", "r²SCAN": -2.0, "PBEsol": -3.0, "LAK": 0.0}, {"member": "Zn at the Σ17 (410)[001] symmetric tilt boundary of Cu (fcc), 3.79 per nm²", "note": "The clean boundary has 0.129 fΩ m² in r²SCAN. In r²SCAN and PBEsol and LAK this cell or the clean one lacks the second, refined self-consistent run, so their difference is less sure.", "r²SCAN": -11.0, "PBEsol": -11.0, "LAK": -9.0}, {"member": "Zn at the Σ19 (331)[1-10] symmetric tilt boundary of Cu (fcc), 3.59 per nm²", "note": "The clean boundary has 0.255 fΩ m² in r²SCAN. In r²SCAN and PBEsol and LAK this cell or the clean one lacks the second, refined self-consistent run, so their difference is less sure.", "r²SCAN": 8.0, "PBEsol": 7.0, "LAK": 9.0}, {"member": "Zn at the Σ27 (115)[1-10] symmetric tilt boundary of Cu (fcc), 3.01 per nm²", "note": "The clean boundary has 0.121 fΩ m² in r²SCAN. The bicrystal in which it was searched was distorted even in its grains' middles, so thicker grains may have another form. In r²SCAN and PBEsol and LAK this cell or the clean one lacks the second, refined self-consistent run, so their difference is less sure. An atom moved by 0.3 Å in the last relaxation, so this form differs from the bicrystal's.", "r²SCAN": 13.0, "PBEsol": 11.0, "LAK": 15.0}, {"member": "Zn at the Σ3 (111)[1-10] symmetric tilt boundary of Cu (fcc), 3.01 per nm²", "note": "The clean boundary has 0.0251 fΩ m² in r²SCAN. In r²SCAN the guest hardly binds to this boundary, if at all, so it wouldn't gather there. Its site lies 0.0 Å from the plane. In r²SCAN and PBEsol and LAK this cell or the clean one lacks the second, refined self-consistent run, so their difference is less sure.", "r²SCAN": 12.0, "PBEsol": 7.0, "LAK": 12.0}, {"member": "Zn at the Σ3 (112)[1-10] symmetric tilt boundary of Cu (fcc), 3.19 per nm²", "note": "The clean boundary has 0.105 fΩ m² in r²SCAN. In r²SCAN and PBEsol and LAK this cell or the clean one lacks the second, refined self-consistent run, so their difference is less sure.", "r²SCAN": 16.0, "PBEsol": 16.0, "LAK": 17.0}, {"member": "Zn at the Σ5 (001) twist boundary of Cu (fcc), 3.13 per nm²", "note": "The clean boundary has 0.158 fΩ m² in r²SCAN. In r²SCAN and PBEsol and LAK this cell or the clean one lacks the second, refined self-consistent run, so their difference is less sure.", "r²SCAN": 4.0, "PBEsol": 4.0, "LAK": 5.0}, {"member": "Zn at the Σ5 (210)[001] symmetric tilt boundary of Cu (fcc), 3.5 per nm²", "note": "The clean boundary has 0.141 fΩ m² in r²SCAN. In r²SCAN and PBEsol and LAK this cell or the clean one lacks the second, refined self-consistent run, so their difference is less sure.", "r²SCAN": -10.0, "PBEsol": -11.0, "LAK": -9.0}, {"member": "Zn at the Σ5 (310)[001] symmetric tilt boundary of Cu (fcc), 2.47 per nm²", "note": "The clean boundary has 0.153 fΩ m² in r²SCAN. In r²SCAN and PBEsol and LAK this cell or the clean one lacks the second, refined self-consistent run, so their difference is less sure.", "r²SCAN": -16.0, "PBEsol": -16.0, "LAK": -15.0}, {"member": "Zn at the Σ7 (111) twist boundary of Cu (fcc), 2.58 per nm²", "note": "The clean boundary has 0.104 fΩ m² in r²SCAN. From its start at the searched site the grains slid by 1.0 Å, and neighbours' distances changed by up to 0.8 Å. So the boundary has changed its form, and the added resistance includes that. In r²SCAN and PBEsol and LAK this cell or the clean one lacks the second, refined self-consistent run, so their difference is less sure.", "r²SCAN": 0.0, "PBEsol": -1.0, "LAK": 0.0}, {"member": "Zn at the Σ7 (321)[-111] symmetric tilt boundary of Cu (fcc), 4.18 per nm²", "note": "The clean boundary has 0.157 fΩ m² in r²SCAN. In r²SCAN and PBEsol and LAK this cell or the clean one lacks the second, refined self-consistent run, so their difference is less sure.", "r²SCAN": -15.0, "PBEsol": -16.0, "LAK": -14.0}, {"member": "Zn at the Σ9 (114)[1-10] symmetric tilt boundary of Cu (fcc), 3.69 per nm²", "note": "The clean boundary has 0.118 fΩ m² in r²SCAN. Few or none of the search's random starts led straight to this form, so a lower one may well exist. In r²SCAN and PBEsol and LAK this cell or the clean one lacks the second, refined self-consistent run, so their difference is less sure.", "r²SCAN": 12.0, "PBEsol": 10.0, "LAK": 14.0}, {"member": "Zn at the Σ9 (221)[1-10] symmetric tilt boundary of Cu (fcc), 2.61 per nm²", "note": "The clean boundary has 0.25 fΩ m² in r²SCAN. In r²SCAN and PBEsol and LAK this cell or the clean one lacks the second, refined self-consistent run, so their difference is less sure.", "r²SCAN": 0.0, "PBEsol": -1.0, "LAK": 0.0}, {"member": "Zn at the (10-11)[1-210] symmetric tilt boundary of Ru (hcp), 2.53 per nm²", "note": "The clean boundary has 0.284 fΩ m² in r²SCAN. In r²SCAN and PBEsol and LAK this cell or the clean one lacks the second, refined self-consistent run, so their difference is less sure.", "r²SCAN": 92.0, "PBEsol": 94.0, "LAK": 91.0}, {"member": "Zn at the (10-12)[1-210] symmetric tilt boundary of Ru (hcp), 2.92 per nm²", "note": "The clean boundary has 0.544 fΩ m² in r²SCAN. In r²SCAN and PBEsol and LAK this cell or the clean one lacks the second, refined self-consistent run, so their difference is less sure. In the transmission's longer slab r²SCAN leaves a force of 0.13 eV/Å on a relaxed atom.", "r²SCAN": 6.0, "PBEsol": 6.0, "LAK": 5.0}, {"member": "Zn at the (10-13)[1-210] symmetric tilt boundary of Ru (hcp), 2.25 per nm²", "note": "The clean boundary has 0.319 fΩ m² in r²SCAN. In r²SCAN and PBEsol and LAK this cell or the clean one lacks the second, refined self-consistent run, so their difference is less sure. In the transmission's longer slab r²SCAN leaves a force of 0.16 eV/Å on a relaxed atom.", "r²SCAN": 44.0, "PBEsol": 44.0, "LAK": 44.0}, {"member": "Zn at the (11-21)[1-100] symmetric tilt boundary of Ru (hcp), 2.39 per nm²", "note": "The clean boundary has 0.396 fΩ m² in r²SCAN. In r²SCAN and PBEsol and LAK this cell or the clean one lacks the second, refined self-consistent run, so their difference is less sure.", "r²SCAN": 31.0, "PBEsol": 30.0, "LAK": 30.0}, {"member": "Zn at the (11-22)[1-100] symmetric tilt boundary of Ru (hcp), 4.23 per nm²", "note": "The clean boundary has 0.392 fΩ m² in r²SCAN. In r²SCAN and PBEsol and LAK this cell or the clean one lacks the second, refined self-consistent run, so their difference is less sure.", "r²SCAN": 60.0, "PBEsol": 60.0, "LAK": 60.0}, {"member": "Zn at the (11-23)[1-100] symmetric tilt boundary of Ru (hcp), 3.63 per nm²", "note": "The clean boundary has 0.649 fΩ m² in r²SCAN. In r²SCAN and PBEsol and LAK this cell or the clean one lacks the second, refined self-consistent run, so their difference is less sure. In the transmission's longer slab r²SCAN leaves a force of 0.12 eV/Å on a relaxed atom.", "r²SCAN": 2.0, "PBEsol": 2.0, "LAK": 3.0}, {"member": "Zn at the (11-24)[1-100] symmetric tilt boundary of Ru (hcp), 3.1 per nm²", "note": "The clean boundary has 0.743 fΩ m² in r²SCAN. In r²SCAN and PBEsol and LAK this cell or the clean one lacks the second, refined self-consistent run, so their difference is less sure. In the transmission's longer slab r²SCAN leaves a force of 0.17 eV/Å on a relaxed atom.", "r²SCAN": -8.0, "PBEsol": -8.0, "LAK": -7.0}, {"member": "Zn at the (20-21)[1-210] symmetric tilt boundary of Ru (hcp), 4.18 per nm²", "note": "The clean boundary has 0.466 fΩ m² in r²SCAN. In r²SCAN and PBEsol and LAK this cell or the clean one lacks the second, refined self-consistent run, so their difference is less sure. In the transmission's longer slab r²SCAN leaves a force of 0.17 eV/Å on a relaxed atom.", "r²SCAN": 49.0, "PBEsol": 48.0, "LAK": 50.0}, {"member": "Zn at the (21-31) twin boundary of Ru (hcp), 3.21 per nm²", "note": "The clean boundary has 0.767 fΩ m² in r²SCAN. In r²SCAN and PBEsol and LAK this cell or the clean one lacks the second, refined self-consistent run, so their difference is less sure.", "r²SCAN": 15.0, "PBEsol": 15.0, "LAK": 16.0}, {"member": "Zn at the Σ11 (113)[1-10] symmetric tilt boundary of Al (fcc), 2.52 per nm²", "note": "The clean boundary has 0.347 fΩ m² in r²SCAN. In r²SCAN and PBEsol and LAK this cell or the clean one lacks the second, refined self-consistent run, so their difference is less sure.", "r²SCAN": 7.0, "PBEsol": 8.0, "LAK": 7.0}, {"member": "Zn at the Σ11 (113)[1-10] symmetric tilt boundary of Ir (fcc), 2.72 per nm²", "note": "The clean boundary has 0.284 fΩ m² in r²SCAN. In r²SCAN and PBEsol and LAK and PBEsol+SOC this cell or the clean one lacks the second, refined self-consistent run, so their difference is less sure.", "r²SCAN": 66.0, "PBEsol": 66.0, "LAK": 65.0, "PBEsol+SOC": 52.0}, {"member": "Zn at the Σ11 (113)[1-10] symmetric tilt boundary of Mo (bcc), 3.04 per nm²", "note": "The clean boundary has 0.858 fΩ m² in r²SCAN. In r²SCAN and PBEsol and LAK this cell or the clean one lacks the second, refined self-consistent run, so their difference is less sure. In the transmission's longer slab r²SCAN leaves a force of 0.17 eV/Å on a relaxed atom.", "r²SCAN": 36.0, "PBEsol": 34.0, "LAK": 38.0}, {"member": "Zn at the Σ11 (113)[1-10] symmetric tilt boundary of Rh (fcc), 2.78 per nm²", "note": "The clean boundary has 0.194 fΩ m² in r²SCAN. In r²SCAN and PBEsol and LAK this cell or the clean one lacks the second, refined self-consistent run, so their difference is less sure.", "r²SCAN": 63.0, "PBEsol": 62.0, "LAK": 63.0}, {"member": "Zn at the Σ11 (332)[1-10] symmetric tilt boundary of Mo (bcc), 4.3 per nm²", "note": "The clean boundary has 0.914 fΩ m² in r²SCAN. In r²SCAN and PBEsol and LAK this cell or the clean one lacks the second, refined self-consistent run, so their difference is less sure. In the transmission's longer slab r²SCAN leaves a force of 0.15 eV/Å on a relaxed atom.", "r²SCAN": -7.0, "PBEsol": -8.0, "LAK": -7.0}, {"member": "Zn at the Σ13 (431)[-111] symmetric tilt boundary of Mo (bcc), 3.95 per nm²", "note": "The clean boundary has 0.811 fΩ m² in r²SCAN. In r²SCAN and PBEsol and LAK this cell or the clean one lacks the second, refined self-consistent run, so their difference is less sure. In the transmission's longer slab r²SCAN leaves a force of 0.12 eV/Å on a relaxed atom.", "r²SCAN": 19.0, "PBEsol": 21.0, "LAK": 17.0}, {"member": "Zn at the Σ13 (510)[001] symmetric tilt boundary of Mo (bcc), 3.95 per nm²", "note": "The clean boundary has 0.588 fΩ m² in r²SCAN. From its start at the searched site the grains slid by 0.5 Å, and neighbours' distances changed by up to 0.4 Å. So the boundary has changed its form, and the added resistance includes that. In r²SCAN and PBEsol and LAK this cell or the clean one lacks the second, refined self-consistent run, so their difference is less sure.", "r²SCAN": 49.0, "PBEsol": 50.0, "LAK": 48.0}, {"member": "Zn at the Σ17 (530)[001] symmetric tilt boundary of Mo (bcc), 3.46 per nm²", "note": "The clean boundary has 0.861 fΩ m² in r²SCAN. In r²SCAN and PBEsol and LAK this cell or the clean one lacks the second, refined self-consistent run, so their difference is less sure.", "r²SCAN": 1.0, "PBEsol": 3.0, "LAK": -2.0}, {"member": "Zn at the Σ19 (116)[1-10] symmetric tilt boundary of Mo (bcc), 3.27 per nm²", "note": "The clean boundary has 0.851 fΩ m² in r²SCAN. From its start at the searched site the grains slid by 0.1 Å, and neighbours' distances changed by up to 0.6 Å. So the boundary has changed its form, and the added resistance includes that. In r²SCAN and PBEsol and LAK this cell or the clean one lacks the second, refined self-consistent run, so their difference is less sure. An atom moved by 0.3 Å in the last relaxation, so this form differs from the bicrystal's.", "r²SCAN": -8.0, "PBEsol": -7.0, "LAK": -9.0}, {"member": "Zn at the Σ3 (110) twist boundary of Mo (bcc), 2.37 per nm²", "note": "The clean boundary has 0.76 fΩ m² in r²SCAN. In r²SCAN and PBEsol and LAK this cell or the clean one lacks the second, refined self-consistent run, so their difference is less sure.", "r²SCAN": 22.0, "PBEsol": 20.0, "LAK": 24.0}, {"member": "Zn at the Σ3 (111)[1-10] symmetric tilt boundary of Ir (fcc), 3.12 per nm²", "note": "The clean boundary has 0.0979 fΩ m² in r²SCAN. In r²SCAN and PBEsol and LAK and PBEsol+SOC this cell or the clean one lacks the second, refined self-consistent run, so their difference is less sure.", "r²SCAN": 262.0, "PBEsol": 262.0, "LAK": 268.0, "PBEsol+SOC": 185.0}, {"member": "Zn at the Σ3 (111)[1-10] symmetric tilt boundary of Mo (bcc), 2.91 per nm²", "note": "The clean boundary has 0.787 fΩ m² in r²SCAN. In r²SCAN and PBEsol and LAK this cell or the clean one lacks the second, refined self-consistent run, so their difference is less sure. In the transmission's longer slab r²SCAN leaves a force of 0.10 eV/Å on a relaxed atom.", "r²SCAN": 9.0, "PBEsol": 7.0, "LAK": 12.0}, {"member": "Zn at the Σ3 (111)[1-10] symmetric tilt boundary of Rh (fcc), 3.2 per nm²", "note": "The clean boundary has 0.0737 fΩ m² in r²SCAN. In r²SCAN and PBEsol and LAK this cell or the clean one lacks the second, refined self-consistent run, so their difference is less sure.", "r²SCAN": 249.0, "PBEsol": 236.0, "LAK": 275.0}, {"member": "Zn at the Σ3 (112)[1-10] symmetric tilt boundary of Ir (fcc), 2.76 per nm²", "note": "The clean boundary has 0.575 fΩ m² in r²SCAN. In r²SCAN and PBEsol and LAK and PBEsol+SOC this cell or the clean one lacks the second, refined self-consistent run, so their difference is less sure.", "r²SCAN": 36.0, "PBEsol": 37.0, "LAK": 36.0, "PBEsol+SOC": 35.0}, {"member": "Zn at the Σ3 (112)[1-10] symmetric tilt boundary of Mo (bcc), 2.74 per nm²", "note": "The clean boundary has 0.66 fΩ m² in r²SCAN. In r²SCAN and PBEsol and LAK this cell or the clean one lacks the second, refined self-consistent run, so their difference is less sure. In the transmission's longer slab r²SCAN leaves a force of 0.12 eV/Å on a relaxed atom.", "r²SCAN": 25.0, "PBEsol": 24.0, "LAK": 27.0}, {"member": "Zn at the Σ3 (112)[1-10] symmetric tilt boundary of Rh (fcc), 2.83 per nm²", "note": "The clean boundary has 0.368 fΩ m² in r²SCAN. In r²SCAN and PBEsol and LAK this cell or the clean one lacks the second, refined self-consistent run, so their difference is less sure.", "r²SCAN": 31.0, "PBEsol": 28.0, "LAK": 33.0}, {"member": "Zn at the Σ3 (112)[1-10] symmetric tilt boundary of W (bcc), 2.71 per nm²", "note": "The clean boundary has 0.995 fΩ m² in r²SCAN. The methods differ by more than twofold on what the guest adds, so its size is unsettled. In r²SCAN and PBEsol and LAK and PBEsol+SOC this cell or the clean one lacks the second, refined self-consistent run, so their difference is less sure. In the transmission's longer slab r²SCAN leaves a force of 0.11 eV/Å on a relaxed atom.", "r²SCAN": 41.0, "PBEsol": 34.0, "LAK": 59.0, "PBEsol+SOC": 29.0}, {"member": "Zn at the Σ5 (001) twist boundary of Ir (fcc), 2.71 per nm²", "note": "The clean boundary has 0.604 fΩ m² in r²SCAN. In r²SCAN and PBEsol and LAK and PBEsol+SOC this cell or the clean one lacks the second, refined self-consistent run, so their difference is less sure.", "r²SCAN": 33.0, "PBEsol": 30.0, "LAK": 36.0, "PBEsol+SOC": 28.0}, {"member": "Zn at the Σ5 (001) twist boundary of Mo (bcc), 2.01 per nm²", "note": "The clean boundary has 1.12 fΩ m² in r²SCAN. In r²SCAN and PBEsol and LAK this cell or the clean one lacks the second, refined self-consistent run, so their difference is less sure. In the transmission's longer slab r²SCAN leaves a force of 0.12 eV/Å on a relaxed atom.", "r²SCAN": 6.0, "PBEsol": 4.0, "LAK": 7.0}, {"member": "Zn at the Σ5 (001) twist boundary of Rh (fcc), 2.77 per nm²", "note": "The clean boundary has 0.398 fΩ m² in r²SCAN. In r²SCAN and PBEsol and LAK this cell or the clean one lacks the second, refined self-consistent run, so their difference is less sure.", "r²SCAN": 24.0, "PBEsol": 21.0, "LAK": 26.0}, {"member": "Zn at the Σ5 (210)[001] symmetric tilt boundary of Ir (fcc), 3.03 per nm²", "note": "The clean boundary has 0.456 fΩ m² in r²SCAN. In r²SCAN and PBEsol and LAK and PBEsol+SOC this cell or the clean one lacks the second, refined self-consistent run, so their difference is less sure.", "r²SCAN": 70.0, "PBEsol": 68.0, "LAK": 71.0, "PBEsol+SOC": 56.0}, {"member": "Zn at the Σ5 (210)[001] symmetric tilt boundary of Mo (bcc), 1.13 per nm²", "note": "The clean boundary has 0.946 fΩ m² in r²SCAN. In r²SCAN and PBEsol and LAK this cell or the clean one lacks the second, refined self-consistent run, so their difference is less sure.", "r²SCAN": 0.0, "PBEsol": -1.0, "LAK": 2.0}, {"member": "Zn at the Σ5 (210)[001] symmetric tilt boundary of Rh (fcc), 3.1 per nm²", "note": "The clean boundary has 0.309 fΩ m² in r²SCAN. In r²SCAN and PBEsol and LAK this cell or the clean one lacks the second, refined self-consistent run, so their difference is less sure. In the transmission's longer slab r²SCAN leaves a force of 0.12 eV/Å on a relaxed atom.", "r²SCAN": 64.0, "PBEsol": 63.0, "LAK": 63.0}, {"member": "Zn at the Σ5 (210)[001] symmetric tilt boundary of W (bcc), 1.11 per nm²", "note": "The clean boundary has 1.41 fΩ m² in r²SCAN. In r²SCAN and PBEsol and LAK and PBEsol+SOC this cell or the clean one lacks the second, refined self-consistent run, so their difference is less sure. In the transmission's longer slab r²SCAN leaves a force of 0.14 eV/Å on a relaxed atom.", "r²SCAN": 6.0, "PBEsol": 4.0, "LAK": 7.0, "PBEsol+SOC": 3.0}, {"member": "Zn at the Σ5 (310)[001] symmetric tilt boundary of Al (fcc), 3.96 per nm²", "note": "The clean boundary has 0.345 fΩ m² in r²SCAN. In r²SCAN and PBEsol and LAK this cell or the clean one lacks the second, refined self-consistent run, so their difference is less sure.", "r²SCAN": 10.0, "PBEsol": 9.0, "LAK": 9.0}, {"member": "Zn at the Σ5 (310)[001] symmetric tilt boundary of Ir (fcc), 4.28 per nm²", "note": "The clean boundary has 0.789 fΩ m² in r²SCAN. From its start at the searched site the grains slid by 0.6 Å, and neighbours' distances changed by up to 0.5 Å. So the boundary has changed its form, and the added resistance includes that. In r²SCAN and PBEsol and LAK and PBEsol+SOC this cell or the clean one lacks the second, refined self-consistent run, so their difference is less sure. In the transmission's longer slab r²SCAN leaves a force of 0.11 eV/Å on a relaxed atom.", "r²SCAN": -8.0, "PBEsol": -9.0, "LAK": -7.0, "PBEsol+SOC": -7.0}, {"member": "Zn at the Σ5 (310)[001] symmetric tilt boundary of Mo (bcc), 3.19 per nm²", "note": "The clean boundary has 0.668 fΩ m² in r²SCAN. In r²SCAN and PBEsol and LAK this cell or the clean one lacks the second, refined self-consistent run, so their difference is less sure.", "r²SCAN": 40.0, "PBEsol": 40.0, "LAK": 39.0}, {"member": "Zn at the Σ5 (310)[001] symmetric tilt boundary of Rh (fcc), 4.38 per nm²", "note": "The clean boundary has 0.525 fΩ m² in r²SCAN. In r²SCAN and PBEsol and LAK this cell or the clean one lacks the second, refined self-consistent run, so their difference is less sure. In the transmission's longer slab r²SCAN leaves a force of 0.12 eV/Å on a relaxed atom.", "r²SCAN": 30.0, "PBEsol": 27.0, "LAK": 32.0}, {"member": "Zn at the Σ5 (310)[001] symmetric tilt boundary of W (bcc), 3.15 per nm²", "note": "The clean boundary has 1.13 fΩ m² in r²SCAN. In r²SCAN and PBEsol and LAK and PBEsol+SOC this cell or the clean one lacks the second, refined self-consistent run, so their difference is less sure.", "r²SCAN": 42.0, "PBEsol": 39.0, "LAK": 54.0, "PBEsol+SOC": 42.0}, {"member": "Zn at the Σ7 (0001) twist boundary of Ru (hcp), 2.26 per nm²", "note": "The clean boundary has 0.627 fΩ m² in r²SCAN. From its start at the searched site the grains slid by 0.5 Å, and neighbours' distances changed by up to 0.9 Å. So the boundary has changed its form, and the added resistance includes that. In r²SCAN and PBEsol and LAK this cell or the clean one lacks the second, refined self-consistent run, so their difference is less sure.", "r²SCAN": 36.0, "PBEsol": 36.0, "LAK": 36.0}, {"member": "Zn at the Σ7 (21-30)[0001] symmetric tilt boundary of Ru (hcp), 3.28 per nm²", "note": "The clean boundary has 0.576 fΩ m² in r²SCAN. In r²SCAN and PBEsol and LAK this cell or the clean one lacks the second, refined self-consistent run, so their difference is less sure.", "r²SCAN": 38.0, "PBEsol": 36.0, "LAK": 39.0}, {"member": "Zn at the Σ7 (321)[-111] symmetric tilt boundary of Ir (fcc), 3.62 per nm²", "note": "The clean boundary has 0.755 fΩ m² in r²SCAN. In r²SCAN and PBEsol and LAK and PBEsol+SOC this cell or the clean one lacks the second, refined self-consistent run, so their difference is less sure.", "r²SCAN": 5.0, "PBEsol": 6.0, "LAK": 2.0, "PBEsol+SOC": 8.0}, {"member": "Zn at the Σ7 (321)[-111] symmetric tilt boundary of Mo (bcc), 2.69 per nm²", "note": "The clean boundary has 0.767 fΩ m² in r²SCAN. In r²SCAN and PBEsol and LAK this cell or the clean one lacks the second, refined self-consistent run, so their difference is less sure. In the transmission's longer slab r²SCAN leaves a force of 0.12 eV/Å on a relaxed atom.", "r²SCAN": 35.0, "PBEsol": 33.0, "LAK": 37.0}, {"member": "Zn at the Σ7 (321)[-111] symmetric tilt boundary of Rh (fcc), 3.7 per nm²", "note": "The clean boundary has 0.503 fΩ m² in r²SCAN. In r²SCAN and PBEsol and LAK this cell or the clean one lacks the second, refined self-consistent run, so their difference is less sure.", "r²SCAN": -4.0, "PBEsol": -4.0, "LAK": -4.0}, {"member": "Zn at the Σ9 (114)[1-10] symmetric tilt boundary of Ir (fcc), 3.19 per nm²", "note": "The clean boundary has 0.55 fΩ m² in r²SCAN. Few or none of the search's random starts led straight to this form, so a lower one may well exist. In r²SCAN and PBEsol and LAK and PBEsol+SOC this cell or the clean one lacks the second, refined self-consistent run, so their difference is less sure.", "r²SCAN": 18.0, "PBEsol": 17.0, "LAK": 20.0, "PBEsol+SOC": 16.0}, {"member": "Zn at the Σ9 (114)[1-10] symmetric tilt boundary of Mo (bcc), 2.37 per nm²", "note": "The clean boundary has 0.891 fΩ m² in r²SCAN. In r²SCAN and PBEsol and LAK this cell or the clean one lacks the second, refined self-consistent run, so their difference is less sure.", "r²SCAN": -7.0, "PBEsol": -4.0, "LAK": -9.0}, {"member": "Zn at the Σ9 (114)[1-10] symmetric tilt boundary of Rh (fcc), 3.26 per nm²", "note": "The clean boundary has 0.41 fΩ m² in r²SCAN. In r²SCAN and PBEsol and LAK this cell or the clean one lacks the second, refined self-consistent run, so their difference is less sure.", "r²SCAN": 44.0, "PBEsol": 43.0, "LAK": 45.0}, {"member": "Zn at the Σ9 (114)[1-10] symmetric tilt boundary of W (bcc), 2.35 per nm²", "note": "The clean boundary has 1.32 fΩ m² in r²SCAN. In r²SCAN and PBEsol and LAK and PBEsol+SOC this cell or the clean one lacks the second, refined self-consistent run, so their difference is less sure. In the transmission's longer slab r²SCAN leaves a force of 0.11 eV/Å on a relaxed atom.", "r²SCAN": -1.0, "PBEsol": -1.0, "LAK": -1.0, "PBEsol+SOC": -7.0}, {"member": "Zn at the Σ9 (221)[1-10] symmetric tilt boundary of Mo (bcc), 3.36 per nm²", "note": "The clean boundary has 0.894 fΩ m² in r²SCAN. In r²SCAN and PBEsol and LAK this cell or the clean one lacks the second, refined self-consistent run, so their difference is less sure. In the transmission's longer slab r²SCAN leaves a force of 0.10 eV/Å on a relaxed atom.", "r²SCAN": 17.0, "PBEsol": 16.0, "LAK": 22.0}, {"member": "Zn at the Σ9 (221)[1-10] symmetric tilt boundary of Rh (fcc), 2.31 per nm²", "note": "The clean boundary has 0.404 fΩ m² in r²SCAN. In r²SCAN and PBEsol and LAK this cell or the clean one lacks the second, refined self-consistent run, so their difference is less sure.", "r²SCAN": 20.0, "PBEsol": 19.0, "LAK": 21.0}, {"member": "Zn in place of Al at the (101)[010] symmetric tilt boundary of CuAl2 (θ phase), 4.34 per nm²", "note": "The clean boundary has 0.669 fΩ m² in r²SCAN. In r²SCAN and PBEsol and LAK this cell or the clean one lacks the second, refined self-consistent run, so their difference is less sure.", "r²SCAN": -10.0, "PBEsol": -11.0, "LAK": -9.0}, {"member": "Zn in place of Al at the (112)[1-10] symmetric tilt boundary of CuAl2 (θ phase), 1.21 per nm²", "note": "The clean boundary has 0.588 fΩ m² in r²SCAN. Its disturbed atoms lie in separate layers, or spread over more than 9 Å, so it may include a fault beside the named boundary, and its values are those of the whole. Few or none of the search's random starts led straight to this form, so a lower one may well exist. In r²SCAN and PBEsol and LAK this cell or the clean one lacks the second, refined self-consistent run, so their difference is less sure.", "r²SCAN": -2.0, "PBEsol": -2.0, "LAK": -1.0}, {"member": "Zn in place of Al at the (211) twin boundary of CuAl2 (θ phase), 2.71 per nm²", "note": "The clean boundary has 0.914 fΩ m² in r²SCAN. Its disturbed atoms lie in separate layers, or spread over more than 9 Å, so it may include a fault beside the named boundary, and its values are those of the whole. In r²SCAN and PBEsol and LAK this cell or the clean one lacks the second, refined self-consistent run, so their difference is less sure.", "r²SCAN": 9.0, "PBEsol": 9.0, "LAK": 8.0}, {"member": "Zn in place of Al at the Σ3 (111)[1-10] symmetric tilt boundary of NiAl (CsCl type), 3.52 per nm²", "note": "The clean boundary has 0.7 fΩ m² in r²SCAN. In r²SCAN the guest hardly binds to this boundary, if at all, so it wouldn't gather there. Its site lies 3.5 Å from the plane, inside a grain. In r²SCAN and PBEsol and LAK this cell or the clean one lacks the second, refined self-consistent run, so their difference is less sure.", "r²SCAN": 12.0, "PBEsol": 12.0, "LAK": 12.0}, {"member": "Zn in place of Al at the Σ3 (111)[1-10] symmetric tilt boundary of RuAl (CsCl type), 3.24 per nm²", "note": "The clean boundary has 1.5 fΩ m² in r²SCAN. In r²SCAN and PBEsol and LAK this cell or the clean one lacks the second, refined self-consistent run, so their difference is less sure.", "r²SCAN": -5.0, "PBEsol": -6.0, "LAK": -6.0}, {"member": "Zn in place of Al at the Σ3 (112)[1-10] symmetric tilt boundary of NiAl (CsCl type), 2.49 per nm²", "note": "The clean boundary has 0.291 fΩ m² in r²SCAN. In r²SCAN and PBEsol and LAK this cell or the clean one lacks the second, refined self-consistent run, so their difference is less sure.", "r²SCAN": 5.0, "PBEsol": 5.0, "LAK": 4.0}, {"member": "Zn in place of Al at the Σ3 (112)[1-10] symmetric tilt boundary of RuAl (CsCl type), 2.29 per nm²", "note": "The clean boundary has 0.655 fΩ m² in r²SCAN. In r²SCAN and PBEsol and LAK this cell or the clean one lacks the second, refined self-consistent run, so their difference is less sure.", "r²SCAN": 6.0, "PBEsol": 6.0, "LAK": 7.0}, {"member": "Zn in place of Al at the Σ5 (210)[001] symmetric tilt boundary of Al3Sc (L12), 2.68 per nm²", "note": "The clean boundary has 1.54 fΩ m² in r²SCAN. In r²SCAN and PBEsol and LAK this cell or the clean one lacks the second, refined self-consistent run, so their difference is less sure.", "r²SCAN": 22.0, "PBEsol": 21.0, "LAK": 22.0}, {"member": "Zn in place of Al at the Σ5 (310)[001] symmetric tilt boundary of Al3Sc (L12), 1.89 per nm²", "note": "The clean boundary has 1.79 fΩ m² in r²SCAN. In r²SCAN and PBEsol and LAK this cell or the clean one lacks the second, refined self-consistent run, so their difference is less sure.", "r²SCAN": 4.0, "PBEsol": 3.0, "LAK": 4.0}, {"member": "Zn in place of Al at the Σ5 (310)[001] symmetric tilt boundary of CuAl2 (θ phase), 2.2 per nm²", "note": "The clean boundary has 0.502 fΩ m² in r²SCAN. Its disturbed atoms lie in separate layers, or spread over more than 9 Å, so it may include a fault beside the named boundary, and its values are those of the whole. In r²SCAN and PBEsol and LAK this cell or the clean one lacks the second, refined self-consistent run, so their difference is less sure.", "r²SCAN": 3.0, "PBEsol": 3.0, "LAK": 2.0}, {"member": "Zn in place of Al at the Σ5 (310)[001] symmetric tilt boundary of NiAl (CsCl type), 3.86 per nm²", "note": "The clean boundary has 0.575 fΩ m² in r²SCAN. In r²SCAN and PBEsol and LAK this cell or the clean one lacks the second, refined self-consistent run, so their difference is less sure.", "r²SCAN": -6.0, "PBEsol": -4.0, "LAK": -8.0}, {"member": "Zn in place of Al at the Σ5 (310)[001] symmetric tilt boundary of RuAl (CsCl type), 3.55 per nm²", "note": "The clean boundary has 2.39 fΩ m² in r²SCAN. In r²SCAN and PBEsol and LAK this cell or the clean one lacks the second, refined self-consistent run, so their difference is less sure. In the transmission's longer slab r²SCAN leaves a force of 0.11 eV/Å on a relaxed atom.", "r²SCAN": 7.0, "PBEsol": 4.0, "LAK": 9.0}, {"member": "Zn in place of Co at the Σ11 (113)[1-10] symmetric tilt boundary of CoSi2 (fluorite), 2.13 per nm²", "note": "The clean boundary has 1.99 fΩ m² in r²SCAN. In r²SCAN and PBEsol and LAK this cell or the clean one lacks the second, refined self-consistent run, so their difference is less sure.", "r²SCAN": 28.0, "PBEsol": 26.0, "LAK": 31.0}, {"member": "Zn in place of Cu at the (101)[010] symmetric tilt boundary of CuAl2 (θ phase), 4.34 per nm²", "note": "The clean boundary has 0.669 fΩ m² in r²SCAN. In r²SCAN the guest hardly binds to this boundary, if at all, so it wouldn't gather there. Its site lies 0.0 Å from the plane. In r²SCAN and PBEsol and LAK this cell or the clean one lacks the second, refined self-consistent run, so their difference is less sure.", "r²SCAN": 9.0, "PBEsol": 8.0, "LAK": 10.0}, {"member": "Zn in place of Cu at the (112)[1-10] symmetric tilt boundary of CuAl2 (θ phase), 1.21 per nm²", "note": "The clean boundary has 0.588 fΩ m² in r²SCAN. Its disturbed atoms lie in separate layers, or spread over more than 9 Å, so it may include a fault beside the named boundary, and its values are those of the whole. Few or none of the search's random starts led straight to this form, so a lower one may well exist. In r²SCAN and PBEsol and LAK this cell or the clean one lacks the second, refined self-consistent run, so their difference is less sure.", "r²SCAN": 0.0, "PBEsol": 0.0, "LAK": 0.0}, {"member": "Zn in place of Cu at the (211) twin boundary of CuAl2 (θ phase), 2.71 per nm²", "note": "The clean boundary has 0.914 fΩ m² in r²SCAN. Its disturbed atoms lie in separate layers, or spread over more than 9 Å, so it may include a fault beside the named boundary, and its values are those of the whole. In r²SCAN and PBEsol and LAK this cell or the clean one lacks the second, refined self-consistent run, so their difference is less sure.", "r²SCAN": 2.0, "PBEsol": 3.0, "LAK": 2.0}, {"member": "Zn in place of Cu at the Σ5 (310)[001] symmetric tilt boundary of CuAl2 (θ phase), 2.2 per nm²", "note": "The clean boundary has 0.502 fΩ m² in r²SCAN. Its disturbed atoms lie in separate layers, or spread over more than 9 Å, so it may include a fault beside the named boundary, and its values are those of the whole. In r²SCAN the guest hardly binds to this boundary, if at all, so it wouldn't gather there. Its site lies 1.9 Å from the plane. In r²SCAN and PBEsol and LAK this cell or the clean one lacks the second, refined self-consistent run, so their difference is less sure.", "r²SCAN": 6.0, "PBEsol": 9.0, "LAK": 6.0}, {"member": "Zn in place of Mo at the (112)[1-10] symmetric tilt boundary of MoSi2 (C11b), 2.44 per nm²", "note": "The clean boundary has 14.8 fΩ m² in r²SCAN. In r²SCAN and PBEsol and LAK this cell or the clean one lacks the second, refined self-consistent run, so their difference is less sure. That matters more in this crystal. In the transmission's longer slab r²SCAN leaves a force of 0.11 eV/Å on a relaxed atom. In r²SCAN, PBEsol and LAK: a crystal has few channels. ", "r²SCAN": -52.0, "PBEsol": -41.0, "LAK": -57.0}, {"member": "Zn in place of Ni at the (011) twin boundary of NiSi (MnP type), 3.01 per nm²", "note": "The clean boundary has 1.84 fΩ m² in r²SCAN. In r²SCAN and PBEsol and LAK this cell or the clean one lacks the second, refined self-consistent run, so their difference is less sure.", "r²SCAN": 2.0, "PBEsol": 4.0, "LAK": 1.0}, {"member": "Zn in place of Ni at the (110) twin boundary of NiSi (MnP type), 2.94 per nm²", "note": "The clean boundary has 1.17 fΩ m² in r²SCAN. From its start at the searched site the grains slid by 0.4 Å, and neighbours' distances changed by up to 0.3 Å. So the boundary has changed its form, and the added resistance includes that. In r²SCAN and PBEsol and LAK this cell or the clean one lacks the second, refined self-consistent run, so their difference is less sure.", "r²SCAN": -1.0, "PBEsol": -2.0, "LAK": 0.0}, {"member": "Zn in place of Ni at the Σ3 (111)[1-10] symmetric tilt boundary of NiAl (CsCl type), 3.52 per nm²", "note": "The clean boundary has 0.7 fΩ m² in r²SCAN. In r²SCAN and PBEsol and LAK this cell or the clean one lacks the second, refined self-consistent run, so their difference is less sure.", "r²SCAN": 16.0, "PBEsol": 16.0, "LAK": 15.0}, {"member": "Zn in place of Ni at the Σ3 (112)[1-10] symmetric tilt boundary of NiAl (CsCl type), 2.49 per nm²", "note": "The clean boundary has 0.291 fΩ m² in r²SCAN. In r²SCAN and PBEsol and LAK this cell or the clean one lacks the second, refined self-consistent run, so their difference is less sure.", "r²SCAN": 11.0, "PBEsol": 11.0, "LAK": 11.0}, {"member": "Zn in place of Ni at the Σ5 (310)[001] symmetric tilt boundary of NiAl (CsCl type), 3.86 per nm²", "note": "The clean boundary has 0.575 fΩ m² in r²SCAN. From its start at the searched site the grains slid by 0.6 Å, and neighbours' distances changed by up to 0.5 Å. So the boundary has changed its form, and the added resistance includes that. In r²SCAN and PBEsol and LAK this cell or the clean one lacks the second, refined self-consistent run, so their difference is less sure.", "r²SCAN": 31.0, "PBEsol": 30.0, "LAK": 33.0}, {"member": "Zn in place of Ni at the Σ9 (221)[1-10] symmetric tilt boundary of NiAl (CsCl type), 4.06 per nm²", "note": "The clean boundary has 1.11 fΩ m² in r²SCAN. Few or none of the search's random starts led straight to this form, so a lower one may well exist. In r²SCAN and PBEsol and LAK this cell or the clean one lacks the second, refined self-consistent run, so their difference is less sure.", "r²SCAN": -9.0, "PBEsol": -9.0, "LAK": -10.0}, {"member": "Zn in place of Ru at the Σ3 (111)[1-10] symmetric tilt boundary of RuAl (CsCl type), 3.24 per nm²", "note": "The clean boundary has 1.5 fΩ m² in r²SCAN. In r²SCAN and PBEsol and LAK this cell or the clean one lacks the second, refined self-consistent run, so their difference is less sure.", "r²SCAN": 39.0, "PBEsol": 31.0, "LAK": 47.0}, {"member": "Zn in place of Ru at the Σ3 (112)[1-10] symmetric tilt boundary of RuAl (CsCl type), 2.29 per nm²", "note": "The clean boundary has 0.655 fΩ m² in r²SCAN. In r²SCAN and PBEsol and LAK this cell or the clean one lacks the second, refined self-consistent run, so their difference is less sure.", "r²SCAN": 63.0, "PBEsol": 67.0, "LAK": 58.0}, {"member": "Zn in place of Ru at the Σ5 (310)[001] symmetric tilt boundary of RuAl (CsCl type), 3.55 per nm²", "note": "The clean boundary has 2.39 fΩ m² in r²SCAN. In r²SCAN and PBEsol and LAK this cell or the clean one lacks the second, refined self-consistent run, so their difference is less sure. In the transmission's longer slab r²SCAN leaves a force of 0.11 eV/Å on a relaxed atom.", "r²SCAN": -8.0, "PBEsol": -7.0, "LAK": -8.0}, {"member": "Zn in place of Sc at the Σ5 (210)[001] symmetric tilt boundary of Al3Sc (L12), 2.68 per nm²", "note": "The clean boundary has 1.54 fΩ m² in r²SCAN. In r²SCAN and PBEsol and LAK this cell or the clean one lacks the second, refined self-consistent run, so their difference is less sure.", "r²SCAN": 37.0, "PBEsol": 39.0, "LAK": 36.0}, {"member": "Zn in place of Sc at the Σ5 (310)[001] symmetric tilt boundary of Al3Sc (L12), 1.89 per nm²", "note": "The clean boundary has 1.79 fΩ m² in r²SCAN. In r²SCAN and PBEsol and LAK this cell or the clean one lacks the second, refined self-consistent run, so their difference is less sure.", "r²SCAN": -7.0, "PBEsol": -8.0, "LAK": -5.0}, {"member": "Zn in place of Si at the (011) twin boundary of NiSi (MnP type), 3.01 per nm²", "note": "The clean boundary has 1.84 fΩ m² in r²SCAN. In r²SCAN the guest hardly binds to this boundary, if at all, so it wouldn't gather there. Its site lies 1.0 Å from the plane. In r²SCAN and PBEsol and LAK this cell or the clean one lacks the second, refined self-consistent run, so their difference is less sure.", "r²SCAN": 54.0, "PBEsol": 52.0, "LAK": 55.0}, {"member": "Zn in place of Si at the (011) twin boundary of TiSi2 (C54), 3.53 per nm²", "note": "The clean boundary has 0.827 fΩ m² in r²SCAN. In r²SCAN and PBEsol and LAK this cell or the clean one lacks the second, refined self-consistent run, so their difference is less sure.", "r²SCAN": 85.0, "PBEsol": 90.0, "LAK": 86.0}, {"member": "Zn in place of Si at the (110) twin boundary of NiSi (MnP type), 2.94 per nm²", "note": "The clean boundary has 1.17 fΩ m² in r²SCAN. In r²SCAN and PBEsol and LAK this cell or the clean one lacks the second, refined self-consistent run, so their difference is less sure.", "r²SCAN": 18.0, "PBEsol": 15.0, "LAK": 20.0}, {"member": "Zn in place of Si at the (112)[1-10] symmetric tilt boundary of MoSi2 (C11b), 2.44 per nm²", "note": "The clean boundary has 14.8 fΩ m² in r²SCAN. In r²SCAN and PBEsol and LAK this cell or the clean one lacks the second, refined self-consistent run, so their difference is less sure. That matters more in this crystal. In the transmission's longer slab r²SCAN leaves a force of 0.11 eV/Å on a relaxed atom. In r²SCAN, PBEsol and LAK: a crystal has few channels. ", "r²SCAN": 215.0, "PBEsol": 206.0, "LAK": 237.0}, {"member": "Zn in place of Si at the (131) twin boundary of TiSi2 (C54), 2.74 per nm²", "note": "The clean boundary has 1.94 fΩ m² in r²SCAN. In r²SCAN and PBEsol and LAK this cell or the clean one lacks the second, refined self-consistent run, so their difference is less sure.", "r²SCAN": -10.0, "PBEsol": -8.0, "LAK": -11.0}, {"member": "Zn in place of Si at the Σ11 (113)[1-10] symmetric tilt boundary of CoSi2 (fluorite), 2.13 per nm²", "note": "The clean boundary has 1.99 fΩ m² in r²SCAN. In r²SCAN and PBEsol and LAK this cell or the clean one lacks the second, refined self-consistent run, so their difference is less sure.", "r²SCAN": -33.0, "PBEsol": -31.0, "LAK": -35.0}, {"member": "Zn in place of Ti at the (011) twin boundary of TiSi2 (C54), 3.53 per nm²", "note": "The clean boundary has 0.827 fΩ m² in r²SCAN. In r²SCAN and PBEsol and LAK this cell or the clean one lacks the second, refined self-consistent run, so their difference is less sure.", "r²SCAN": 254.0, "PBEsol": 277.0, "LAK": 246.0}, {"member": "Zn in place of Ti at the (113) twin boundary of TiSi2 (C54), 2.79 per nm²", "note": "The clean boundary has 1.67 fΩ m² in r²SCAN. In r²SCAN and PBEsol and LAK this cell or the clean one lacks the second, refined self-consistent run, so their difference is less sure.", "r²SCAN": 13.0, "PBEsol": 14.0, "LAK": 12.0}, {"member": "Zn in place of Ti at the (131) twin boundary of TiSi2 (C54), 2.74 per nm²", "note": "The clean boundary has 1.94 fΩ m² in r²SCAN. In r²SCAN and PBEsol and LAK this cell or the clean one lacks the second, refined self-consistent run, so their difference is less sure.", "r²SCAN": 23.0, "PBEsol": 26.0, "LAK": 20.0}], "agreement": {"margin": 3.0, "all methods": {"on_each_member's_sign": {"agree": 86, "disagree": 0, "too_close_to_tell": 18}, "on_each_pair's_order": {"agree": 4658, "disagree": 29, "too_close_to_tell": 669}}, "PBEsol against r²SCAN": {"on_each_member's_sign": {"agree": 88, "disagree": 0, "too_close_to_tell": 16}, "on_each_pair's_order": {"agree": 4758, "disagree": 2, "too_close_to_tell": 596}, "mean_difference": -0.375, "mean_absolute_difference_as_percent_of_the_mean_size": 6.3, "mean_absolute_difference_in_changes_between_members_as_percent_of_their_mean_size": 6.9}, "LAK against r²SCAN": {"on_each_member's_sign": {"agree": 88, "disagree": 0, "too_close_to_tell": 16}, "on_each_pair's_order": {"agree": 4777, "disagree": 7, "too_close_to_tell": 572}, "mean_difference": 1.11, "mean_absolute_difference_as_percent_of_the_mean_size": 7.3, "mean_absolute_difference_in_changes_between_members_as_percent_of_their_mean_size": 8.0}, "PBEsol+SOC against r²SCAN": {"on_each_member's_sign": {"agree": 10, "disagree": 0, "too_close_to_tell": 2}, "on_each_pair's_order": {"agree": 60, "disagree": 1, "too_close_to_tell": 5}, "mean_difference": -10.8, "mean_absolute_difference_as_percent_of_the_mean_size": 23.5, "mean_absolute_difference_in_changes_between_members_as_percent_of_their_mean_size": 27.6}}}]}